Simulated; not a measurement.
{"material": "V₂C on AlAs(110)", "family": "metallic compounds on III–V and II–VI semiconductors", "design": {"semiconductor": "AlAs", "face": "(110)", "contact": "V2C"}, "name": "V₂C on AlAs(110)", "semiconductor": "AlAs", "semiconductor_face": "(110)", "contact": "V2C", "contact_structure": "relaxed from COD 1533881", "contact_space_group": "Pbcn", "spin": "none, so any magnetic order is left out", "terminating_element": null, "segregated_element": null, "method": "Periodic cells of alternating semiconductor and contact, each with two interfaces and its own orientation of the contact, which takes the strain. The learned potential PET-MAD chose each cell's endings and arrangement. Our DFT code then relaxed all but the semiconductor's middle in r²SCAN (PAW, 480 eV). A barrier joins r²SCAN's Fermi level to the bulk's HSE06 band edges through the electrostatic potential in that middle, with spin–orbit coupling in the valence edge. It and the interface energy are means of the cell's two interfaces. The interface energy is against the bulk semiconductor and the strained contact, whose strain energy is the learned potential's, at the chemical potentials given, which are in the middle of any range that is left free, and against the pure element for any added atoms. That with no reservoir has each cell at the potentials that favour it least, of those that the two crystals allow. A relaxation has settled once its forces are under 0.12 eV/Å and the next step promises under 0.03 eV, or once they are under 0.35 eV/Å and two steps have gained under 0.03 eV.", "check_against_measurements": {"summary": "This method failed its comparison with measurements on such contacts. Against 47 published barriers of cleanly laid contacts on III–V crystals, nearly all pure metals and two on an antimony-covered face, it was 0.30 eV off (root mean square), and 0.19 eV too low on average. The difference between two contacts on one crystal was 0.22 eV off, which is worse than the 0.17 eV of predicting none, though the difference between two semiconductors under one metal did beat that. These compounds, the ordered alloys and interface energies are unchecked. So these values are this method's, and aren't known to be a real contact's.", "properties": {}}, "notes": ["arsenic's chemical potential is against its layers as r²SCAN relaxed them, which lie much further apart than in grey arsenic", "every interface is clean and at 0 K; the search lets the outer 3 to 4 Å of each crystal mix, which for a reactive metal can take up most or all of the contact, as that may be only 11 Å thick", "the search is short and can miss the lowest arrangement, and the barriers have no image lowering or band bending", "the k-mesh is shifted to leave out the zone's centre, so states at a band's very edge aren't sampled; a negative barrier means that the Fermi level lies in the band, and its size is rough", "VASP supplied the band edges' small steps from the k-mesh to the true extrema, and the spin–orbit shift"], "caution": "Some of these results are doubtful; see the notes after them.", "electron_barrier_eV": 0.67, "hole_barrier_eV": 1.33, "hse06_band_gap_eV": 1.99, "interface_energy_J_per_m2": 1.78, "interface_energy_with_no_reservoir_J_per_m2": 2.23, "values_are": "means over the cells", "cells_without_a_result": 0, "barrier_standard_error_eV": 0.07, "barrier_standard_error_is": "from the 0.14 eV by which such a contact's cells usually scatter", "chemical_potentials_against_the_elements_eV": {"Al": -0.63, "As": -0.63, "V": -0.45, "C": -0.9}, "cells": [{"contact_face": "(100)", "contact_strains_percent": [0.3, -1.1], "area_angstrom2": 113.9, "formula": "C48Al70As74V112", "electron_barrier_eV": 0.63, "hole_barrier_eV": 1.37, "interface_energy_J_per_m2": 1.78, "rough_electron_barriers_at_the_semiconductors_upper_and_lower_faces_from_the_field_in_its_middle_eV": [0.69, 0.56], "k_mesh": [6, 2, 1], "largest_force_eV_per_angstrom": 0.078, "relaxation_settled": true, "thickest_mixed_layer_angstrom": 0.0, "contact_atoms": 160, "contact_atoms_over_3.6_angstrom_from_the_semiconductors": 112, "structure_from_the_learned_potential": {"lattice_angstrom": [[0.0, 5.676, 0.0], [-20.069, 0.0, 0.0], [-2.815, -0.286, 44.204]], "species": ["V", "V", "V", "V", "V", "V", "V", "V", "V", "V", "V", "V", "V", "V", "V", "V", "C", "C", "C", "C", "C", "C", "C", "C", "V", "V", "V", "V", "V", "V", "V", "V", "V", "V", "V", "V", "V", "V", "V", "V", "As", "As", "As", "Al", "As", "Al", "As", "Al", "Al", "As", "As", "Al", "As", "As", "Al", "As", "As", "Al", "Al", "Al", "As", "Al", "Al", "Al", "Al", "Al", "Al", "As", "As", "As", "As", "As", "Al", "As", "Al", "As", "Al", "As", "Al", "As", "Al", "As", "Al", "As", "Al", "As", "Al", "As", "Al", "As", "Al", "As", "Al", "As", "Al", "As", "Al", "As", "Al", "As", "Al", "As", "Al", "As", "Al", "As", "Al", "As", "Al", "As", "Al", "As", "Al", "As", "Al", "As", "Al", "As", "Al", "As", "Al", "As", "Al", "As", "Al", "As", "Al", "As", "Al", "As", "Al", "As", "Al", "As", "Al", "As", "Al", "As", "Al", "As", "Al", "As", "As", "As", "As", "As", "As", "Al", "Al", "Al", "Al", "Al", "Al", "Al", "Al", "Al", "As", "Al", "As", "As", "As", "As", "As", "As", "As", "Al", "Al", "Al", "As", "Al", "As", "Al", "Al", "Al", "As", "Al", "Al", "As", "As", "As", "As", "Al", "As", "As", "V", "V", "V", "V", "V", "V", "V", "V", "V", "V", "V", "V", "V", "V", "V", "V", "C", "C", "C", "C", "C", "C", "C", "C", "V", "V", "V", "V", "V", "V", "V", "V", "V", "V", "V", "V", "V", "V", "V", "V", "C", "C", "C", "C", "C", "C", "C", "C", "V", "V", "V", "V", "V", "V", "V", "V", "V", "V", "V", "V", "V", "V", "V", "V", "C", "C", "C", "C", "C", "C", "C", "C", "V", "V", "V", "V", "V", "V", "V", "V", "V", "V", "V", "V", "V", "V", "V", "V", "C", "C", "C", "C", "C", "C", "C", "C", "V", "V", "V", "V", "V", "V", "V", "V", "V", "V", "V", "V", "V", "V", "V", "V", "C", "C", "C", "C", "C", "C", "C", "C"], "cartesian_positions_angstrom": [[-15.292, 2.636, -16.63], [-0.253, 2.743, -16.613], [-5.292, 5.544, -16.597], [-7.773, 1.338, -16.58], [-12.778, 1.223, -16.565], [-10.264, 5.451, -16.564], [-17.82, 4.148, -16.56], [-2.771, 4.25, -16.558], [-5.298, 2.732, -16.558], [-12.789, 4.085, -16.542], [-7.76, 4.179, -16.555], [-17.784, 1.297, -16.523], [-10.28, 2.61, -16.484], [-2.812, 1.411, -16.486], [-0.234, 5.617, -16.46], [-15.253, 5.481, -16.452], [-4.412, 4.197, -15.435], [-11.929, 5.464, -15.414], [-6.908, 5.607, -15.414], [-16.908, 5.438, -15.391], [-19.465, 4.132, -15.394], [-9.344, 4.123, -15.381], [-1.918, 5.609, -15.38], [-14.429, 3.972, -15.375], [-5.781, 1.389, -14.639], [-13.668, 2.294, -14.595], [-18.828, 2.411, -14.552], [-8.301, 2.767, -14.338], [-10.981, 4.066, -14.319], [-16.129, 3.778, -14.324], [-1.055, 4.116, -14.311], [-11.05, 1.204, -14.29], [-8.517, 5.674, -14.277], [-3.667, 2.768, -14.259], [-3.567, 5.635, -14.23], [-1.107, 1.304, -14.187], [-18.491, 5.458, -14.203], [-16.047, 1.061, -14.154], [-5.976, 4.365, -14.138], [-13.562, 5.292, -14.127], [-12.252, 2.727, -12.621], [-0.004, 2.795, -12.416], [-0.127, 5.436, -12.412], [-17.588, 1.997, -12.354], [-11.793, 5.398, -12.372], [-6.032, 2.441, -12.334], [-15.611, 5.046, -12.321], [-9.636, 2.114, -12.284], [-14.779, 2.299, -12.27], [-7.904, 4.299, -12.286], [-4.092, 4.267, -12.204], [-2.465, 2.086, -12.127], [-6.03, 1.343, -10.118], [-17.969, 1.411, -9.98], [-8.011, 5.561, -10.082], [-14.114, 1.554, -9.971], [-9.904, 1.439, -9.954], [-4.068, 5.535, -10.027], [-0.023, 5.827, -9.984], [-12.028, 0.223, -9.99], [-2.155, 1.351, -9.854], [-15.98, 5.687, -9.921], [-6.04, 2.753, -8.052], [-18.058, 2.855, -8.01], [-9.992, 2.889, -7.989], [-2.054, 2.879, -7.968], [-14.025, 2.9, -7.966], [-12.016, 4.304, -8.096], [-0.012, 4.251, -8.089], [-7.978, 4.239, -8.036], [-4.085, 4.206, -8.006], [-16.049, 4.232, -7.996], [-12.041, 0.0, -6.021], [-14.048, 1.419, -6.021], [-8.028, 0.0, -6.021], [-10.034, 1.419, -6.021], [-4.014, 0.0, -6.021], [-6.021, 1.419, -6.021], [0.0, 0.0, -6.021], [-2.007, 1.419, -6.021], [-16.055, 0.0, -6.021], [-18.062, 1.419, -6.021], [-10.034, 2.838, -4.014], [-12.041, 4.257, -4.014], [-6.021, 2.838, -4.014], [-8.028, 4.257, -4.014], [-2.007, 2.838, -4.014], [-4.014, 4.257, -4.014], [-18.062, 2.838, -4.014], [0.0, 4.257, -4.014], [-14.048, 2.838, -4.014], [-16.055, 4.257, -4.014], [-8.028, 0.0, -2.007], [-10.034, 1.419, -2.007], [-4.014, 0.0, -2.007], [-6.021, 1.419, -2.007], [0.0, 0.0, -2.007], [-2.007, 1.419, -2.007], [-16.055, 0.0, -2.007], [-18.062, 1.419, -2.007], [-12.041, 0.0, -2.007], [-14.048, 1.419, -2.007], [-6.021, 2.838, 0.0], [-8.028, 4.257, 0.0], [-2.007, 2.838, 0.0], [-4.014, 4.257, 0.0], [-18.062, 2.838, 0.0], [0.0, 4.257, 0.0], [-14.048, 2.838, 0.0], [-16.055, 4.257, 0.0], [-10.034, 2.838, 0.0], [-12.041, 4.257, 0.0], [-4.014, 0.0, 2.007], [-6.021, 1.419, 2.007], [0.0, 0.0, 2.007], [-2.007, 1.419, 2.007], [-16.055, 0.0, 2.007], [-18.062, 1.419, 2.007], [-12.041, 0.0, 2.007], [-14.048, 1.419, 2.007], [-8.028, 0.0, 2.007], [-10.034, 1.419, 2.007], [-2.007, 2.838, 4.014], [-4.014, 4.257, 4.014], [-18.062, 2.838, 4.014], [0.0, 4.257, 4.014], [-14.048, 2.838, 4.014], [-16.055, 4.257, 4.014], [-10.034, 2.838, 4.014], [-12.041, 4.257, 4.014], [-6.021, 2.838, 4.014], [-8.028, 4.257, 4.014], [0.0, 0.0, 6.021], [-2.007, 1.419, 6.021], [-16.055, 0.0, 6.021], [-18.062, 1.419, 6.021], [-12.041, 0.0, 6.021], [-14.048, 1.419, 6.021], [-8.028, 0.0, 6.021], [-10.034, 1.419, 6.021], [-4.014, 0.0, 6.021], [-6.021, 1.419, 6.021], [-3.985, 4.235, 7.997], [-8.046, 4.241, 8.017], [-12.044, 4.24, 8.023], [-20.069, 4.262, 8.045], [-16.074, 4.257, 8.054], [-6.015, 2.865, 7.991], [-14.07, 2.85, 8.01], [-10.043, 2.818, 8.03], [-18.07, 2.827, 8.044], [-1.988, 2.816, 8.049], [-3.986, 5.675, 9.957], [-8.009, 5.701, 9.971], [-12.071, 5.701, 9.98], [-0.036, 5.71, 10.029], [-5.994, 1.358, 9.936], [-16.07, 5.67, 10.064], [-14.079, 1.394, 10.005], [-10.049, 1.401, 10.074], [-18.064, 1.413, 10.096], [-2.019, 1.464, 10.127], [-7.941, 4.172, 11.873], [-4.117, 4.224, 11.907], [-12.127, 4.31, 11.97], [-6.004, 2.684, 11.937], [-14.034, 2.816, 11.963], [-10.052, 2.968, 11.962], [-20.058, 4.285, 12.021], [-18.057, 2.893, 12.06], [-16.012, 4.273, 12.109], [-2.042, 2.868, 12.231], [-4.575, 5.125, 14.141], [-19.758, 5.438, 14.164], [-2.017, 0.982, 14.156], [-7.499, 4.284, 14.237], [-12.677, 5.038, 14.278], [-5.891, 1.591, 14.258], [-13.64, 1.992, 14.305], [-9.737, 2.379, 14.329], [-18.193, 2.083, 14.376], [-15.492, 4.753, 14.48], [-10.151, 5.388, 14.619], [-2.59, 3.604, 14.763], [-3.772, 1.342, 16.062], [-16.286, 2.192, 16.128], [-6.31, 5.453, 16.113], [-13.87, 3.629, 16.162], [-11.421, 2.195, 16.142], [-18.901, 3.765, 16.169], [-1.348, 5.29, 16.246], [-8.815, 1.034, 16.261], [-8.982, 3.838, 16.285], [-13.965, 0.676, 16.332], [-1.238, 2.364, 16.318], [-18.885, 0.862, 16.36], [-6.429, 2.7, 16.344], [-4.062, 4.26, 16.57], [-11.546, 4.872, 16.587], [-16.701, 4.839, 16.679], [-4.702, 2.544, 17.367], [-14.732, 2.316, 17.392], [-7.187, 1.046, 17.372], [-17.221, 0.947, 17.416], [-12.256, 0.861, 17.393], [-19.694, 2.428, 17.416], [-2.197, 1.037, 17.404], [-9.765, 2.359, 17.414], [-5.516, 1.014, 18.422], [-13.066, 2.364, 18.456], [-18.043, 2.448, 18.474], [-8.067, 5.166, 18.445], [-0.536, 3.938, 18.491], [-15.578, 3.816, 18.544], [-3.055, 2.434, 18.532], [-15.597, 0.998, 18.569], [-3.049, 5.293, 18.544], [-10.603, 0.964, 18.536], [-8.08, 2.348, 18.555], [-0.53, 1.082, 18.581], [-10.59, 3.791, 18.574], [-13.103, 5.19, 18.645], [-5.552, 3.876, 18.626], [-18.079, 5.259, 18.676], [-9.706, 5.249, 19.663], [-14.751, 5.238, 19.738], [-19.772, 5.281, 19.723], [-4.706, 5.324, 19.707], [-7.226, 3.821, 19.691], [-12.243, 3.755, 19.723], [-17.234, 3.791, 19.745], [-2.179, 3.842, 19.67], [-8.857, 1.03, 20.792], [-13.873, 1.004, 20.84], [-18.895, 1.03, 20.849], [-3.842, 1.082, 20.807], [-6.348, 2.393, 20.815], [-11.37, 2.332, 20.818], [-16.386, 2.336, 20.836], [-1.33, 2.39, 20.806], [-8.849, 3.878, 20.827], [-13.876, 3.824, 20.865], [-18.901, 3.854, 20.86], [-3.831, 3.908, 20.828], [-6.357, 5.248, 20.828], [-11.358, 5.183, 20.84], [-16.371, 5.175, 20.879], [-1.332, 5.218, 20.847], [-7.223, 0.996, 21.958], [-12.236, 0.944, 21.976], [-17.259, 0.95, 21.992], [-2.214, 0.994, 21.958], [-9.731, 2.427, 21.95], [-14.751, 2.394, 21.988], [-19.771, 2.425, 21.983], [-4.712, 2.466, 21.962], [-10.602, 3.869, 23.076], [-15.619, 3.842, 23.104], [-0.582, 3.872, 23.093], [-5.588, 3.908, 23.076], [-8.096, 5.225, 23.071], [-13.117, 5.18, 23.095], [-18.134, 5.181, 23.092], [-3.082, 5.229, 23.083], [-10.598, 1.032, 23.11], [-15.622, 1.004, 23.138], [-0.582, 1.029, 23.116], [-5.587, 1.063, 23.112], [-8.098, 2.386, 23.1], [-13.109, 2.343, 23.133], [-18.134, 2.346, 23.138], [-3.084, 2.386, 23.116], [-9.728, 5.276, 24.225], [-14.745, 5.236, 24.257], [-19.776, 5.253, 24.241], [-4.717, 5.299, 24.233], [-7.22, 3.84, 24.224], [-12.234, 3.803, 24.24], [-17.256, 3.78, 24.249], [-2.216, 3.825, 24.242], [-8.853, 1.06, 25.34], [-13.862, 1.011, 25.37], [-18.902, 1.0, 25.358], [-3.856, 1.055, 25.373], [-6.345, 2.404, 25.348], [-11.373, 2.369, 25.354], [-16.375, 2.331, 25.372], [-1.334, 2.369, 25.358], [-8.853, 3.893, 25.363], [-13.864, 3.845, 25.408], [-18.897, 3.851, 25.383], [-3.854, 3.905, 25.381], [-6.352, 5.247, 25.382], [-11.359, 5.206, 25.381], [-16.382, 5.162, 25.396], [-1.344, 5.211, 25.4], [-7.22, 1.027, 26.5], [-12.235, 0.96, 26.517], [-17.258, 0.912, 26.494], [-2.199, 0.994, 26.512], [-9.74, 2.457, 26.481], [-14.725, 2.39, 26.527], [-19.77, 2.417, 26.493], [-4.74, 2.476, 26.516]]}, "structure_relaxed_in_r2scan": {"lattice_angstrom": [[0.0, 5.676, 0.0], [-20.069, 0.0, 0.0], [-2.794, -0.301, 44.183]], "species": ["V", "V", "V", "V", "V", "V", "V", "V", "V", "V", "V", "V", "V", "V", "V", "V", "C", "C", "C", "C", "C", "C", "C", "C", "V", "V", "V", "V", "V", "V", "V", "V", "V", "V", "V", "V", "V", "V", "V", "V", "As", "As", "As", "Al", "As", "Al", "As", "Al", "Al", "As", "As", "Al", "As", "As", "Al", "As", "As", "Al", "Al", "Al", "As", "Al", "Al", "Al", "Al", "Al", "Al", "As", "As", "As", "As", "As", "Al", "As", "Al", "As", "Al", "As", "Al", "As", "Al", "As", "Al", "As", "Al", "As", "Al", "As", "Al", "As", "Al", "As", "Al", "As", "Al", "As", "Al", "As", "Al", "As", "Al", "As", "Al", "As", "Al", "As", "Al", "As", "Al", "As", "Al", "As", "Al", "As", "Al", "As", "Al", "As", "Al", "As", "Al", "As", "Al", "As", "Al", "As", "Al", "As", "Al", "As", "Al", "As", "Al", "As", "Al", "As", "Al", "As", "Al", "As", "Al", "As", "As", "As", "As", "As", "As", "Al", "Al", "Al", "Al", "Al", "Al", "Al", "Al", "Al", "As", "Al", "As", "As", "As", "As", "As", "As", "As", "Al", "Al", "Al", "As", "Al", "As", "Al", "Al", "Al", "As", "Al", "Al", "As", "As", "As", "As", "Al", "As", "As", "V", "V", "V", "V", "V", "V", "V", "V", "V", "V", "V", "V", "V", "V", "V", "V", "C", "C", "C", "C", "C", "C", "C", "C", "V", "V", "V", "V", "V", "V", "V", "V", "V", "V", "V", "V", "V", "V", "V", "V", "C", "C", "C", "C", "C", "C", "C", "C", "V", "V", "V", "V", "V", "V", "V", "V", "V", "V", "V", "V", "V", "V", "V", "V", "C", "C", "C", "C", "C", "C", "C", "C", "V", "V", "V", "V", "V", "V", "V", "V", "V", "V", "V", "V", "V", "V", "V", "V", "C", "C", "C", "C", "C", "C", "C", "C", "V", "V", "V", "V", "V", "V", "V", "V", "V", "V", "V", "V", "V", "V", "V", "V", "C", "C", "C", "C", "C", "C", "C", "C"], "cartesian_positions_angstrom": [[-15.3, 2.637, -16.619], [-0.281, 2.707, -16.571], [-5.307, 5.536, -16.605], [-7.775, 1.331, -16.579], [-12.801, 1.206, -16.581], [-10.266, 5.459, -16.564], [-17.844, 4.159, -16.576], [-2.792, 4.237, -16.572], [-5.292, 2.724, -16.576], [-12.815, 4.081, -16.57], [-7.77, 4.179, -16.56], [-17.8, 1.306, -16.54], [-10.29, 2.613, -16.483], [-2.81, 1.402, -16.507], [-0.306, 5.554, -16.553], [-15.29, 5.454, -16.491], [-4.428, 4.19, -15.434], [-11.953, 5.448, -15.427], [-6.921, 5.602, -15.411], [-16.926, 5.463, -15.394], [-19.49, 4.157, -15.403], [-9.354, 4.131, -15.374], [-1.942, 5.61, -15.375], [-14.457, 3.987, -15.379], [-5.822, 1.396, -14.612], [-13.704, 2.286, -14.592], [-18.781, 2.461, -14.54], [-8.276, 2.758, -14.346], [-11.008, 4.027, -14.366], [-16.184, 3.786, -14.314], [-1.082, 4.15, -14.319], [-11.093, 1.222, -14.324], [-8.539, 5.719, -14.276], [-3.708, 2.732, -14.274], [-3.623, 5.672, -14.247], [-1.094, 1.337, -14.252], [-18.506, 5.467, -14.204], [-16.031, 1.104, -14.159], [-6.001, 4.331, -14.163], [-13.551, 5.237, -14.112], [-12.29, 2.791, -12.615], [0.001, 2.795, -12.407], [-0.175, 5.419, -12.408], [-17.578, 2.005, -12.338], [-11.705, 5.424, -12.388], [-5.995, 2.426, -12.308], [-15.596, 5.042, -12.305], [-9.642, 2.115, -12.299], [-14.802, 2.384, -12.231], [-7.896, 4.32, -12.291], [-4.047, 4.285, -12.227], [-2.527, 1.987, -12.17], [-6.022, 1.347, -10.106], [-17.981, 1.39, -9.972], [-8.0, 5.57, -10.096], [-14.112, 1.536, -9.964], [-9.894, 1.455, -9.956], [-4.082, 5.517, -10.035], [-0.041, 5.821, -9.98], [-12.009, 0.223, -10.005], [-2.172, 1.342, -9.858], [-15.982, 5.679, -9.917], [-6.043, 2.755, -8.061], [-18.056, 2.846, -8.022], [-9.987, 2.893, -8.0], [-2.061, 2.875, -7.986], [-14.022, 2.892, -7.978], [-12.014, 4.309, -8.09], [-0.014, 4.25, -8.076], [-7.977, 4.252, -8.031], [-4.086, 4.207, -7.992], [-16.049, 4.226, -7.982], [-12.041, 0.0, -6.021], [-14.048, 1.419, -6.021], [-8.028, 0.0, -6.021], [-10.034, 1.419, -6.021], [-4.014, 0.0, -6.021], [-6.021, 1.419, -6.021], [0.0, 0.0, -6.021], [-2.007, 1.419, -6.021], [-16.055, 0.0, -6.021], [-18.062, 1.419, -6.021], [-10.034, 2.838, -4.014], [-12.041, 4.257, -4.014], [-6.021, 2.838, -4.014], [-8.028, 4.257, -4.014], [-2.007, 2.838, -4.014], [-4.014, 4.257, -4.014], [-18.062, 2.838, -4.014], [0.0, 4.257, -4.014], [-14.048, 2.838, -4.014], [-16.055, 4.257, -4.014], [-8.028, 0.0, -2.007], [-10.034, 1.419, -2.007], [-4.014, 0.0, -2.007], [-6.021, 1.419, -2.007], [0.0, 0.0, -2.007], [-2.007, 1.419, -2.007], [-16.055, 0.0, -2.007], [-18.062, 1.419, -2.007], [-12.041, 0.0, -2.007], [-14.048, 1.419, -2.007], [-6.021, 2.838, 0.0], [-8.028, 4.257, 0.0], [-2.007, 2.838, 0.0], [-4.014, 4.257, 0.0], [-18.062, 2.838, 0.0], [0.0, 4.257, 0.0], [-14.048, 2.838, 0.0], [-16.055, 4.257, 0.0], [-10.034, 2.838, 0.0], [-12.041, 4.257, 0.0], [-4.014, 0.0, 2.007], [-6.021, 1.419, 2.007], [0.0, 0.0, 2.007], [-2.007, 1.419, 2.007], [-16.055, 0.0, 2.007], [-18.062, 1.419, 2.007], [-12.041, 0.0, 2.007], [-14.048, 1.419, 2.007], [-8.028, 0.0, 2.007], [-10.034, 1.419, 2.007], [-2.007, 2.838, 4.014], [-4.014, 4.257, 4.014], [-18.062, 2.838, 4.014], [0.0, 4.257, 4.014], [-14.048, 2.838, 4.014], [-16.055, 4.257, 4.014], [-10.034, 2.838, 4.014], [-12.041, 4.257, 4.014], [-6.021, 2.838, 4.014], [-8.028, 4.257, 4.014], [0.0, 0.0, 6.021], [-2.007, 1.419, 6.021], [-16.055, 0.0, 6.021], [-18.062, 1.419, 6.021], [-12.041, 0.0, 6.021], [-14.048, 1.419, 6.021], [-8.028, 0.0, 6.021], [-10.034, 1.419, 6.021], [-4.014, 0.0, 6.021], [-6.021, 1.419, 6.021], [-3.988, 4.248, 7.998], [-8.051, 4.241, 7.997], [-12.043, 4.248, 8.015], [-20.071, 4.267, 8.04], [-16.076, 4.259, 8.039], [-6.014, 2.871, 8.001], [-14.067, 2.852, 8.019], [-10.047, 2.819, 8.04], [-18.072, 2.828, 8.054], [-1.995, 2.818, 8.063], [-4.005, 5.683, 9.978], [-8.014, 5.697, 9.956], [-12.062, 5.694, 9.994], [-0.036, 5.716, 10.037], [-6.013, 1.372, 9.931], [-16.066, 5.666, 10.058], [-14.075, 1.387, 9.991], [-10.044, 1.411, 10.076], [-18.06, 1.419, 10.093], [-2.024, 1.468, 10.136], [-7.939, 4.215, 11.87], [-4.123, 4.187, 11.896], [-12.122, 4.272, 11.953], [-6.022, 2.675, 11.962], [-14.045, 2.806, 11.956], [-10.028, 2.959, 11.999], [-20.054, 4.294, 12.012], [-18.05, 2.913, 12.062], [-16.007, 4.28, 12.089], [-2.034, 2.876, 12.26], [-4.745, 4.886, 14.159], [-19.72, 5.433, 14.168], [-1.932, 1.043, 14.184], [-7.747, 4.745, 14.237], [-12.739, 5.035, 14.232], [-5.734, 1.537, 14.252], [-13.595, 1.998, 14.285], [-9.485, 2.423, 14.342], [-18.179, 2.186, 14.404], [-15.526, 4.864, 14.46], [-10.286, 5.502, 14.641], [-2.516, 3.663, 14.736], [-3.741, 1.311, 16.057], [-16.285, 2.212, 16.157], [-6.3, 5.413, 16.139], [-13.867, 3.667, 16.164], [-11.382, 2.129, 16.107], [-18.896, 3.835, 16.221], [-1.312, 5.299, 16.307], [-8.805, 0.974, 16.281], [-9.032, 3.851, 16.329], [-13.994, 0.687, 16.316], [-1.223, 2.439, 16.362], [-18.862, 0.88, 16.33], [-6.418, 2.699, 16.276], [-4.0, 4.241, 16.57], [-11.582, 4.841, 16.585], [-16.672, 4.842, 16.664], [-4.697, 2.518, 17.343], [-14.724, 2.334, 17.403], [-7.173, 1.037, 17.362], [-17.212, 0.944, 17.41], [-12.26, 0.87, 17.384], [-19.668, 2.429, 17.428], [-2.188, 1.063, 17.424], [-9.769, 2.323, 17.417], [-5.519, 1.025, 18.454], [-13.074, 2.331, 18.501], [-18.057, 2.386, 18.544], [-8.061, 5.151, 18.455], [-0.531, 3.928, 18.513], [-15.572, 3.811, 18.586], [-3.08, 2.42, 18.57], [-15.591, 0.998, 18.589], [-3.038, 5.301, 18.565], [-10.615, 0.952, 18.572], [-8.066, 2.329, 18.547], [-0.513, 1.083, 18.586], [-10.596, 3.752, 18.583], [-13.095, 5.181, 18.634], [-5.546, 3.867, 18.593], [-18.075, 5.235, 18.649], [-9.694, 5.208, 19.666], [-14.746, 5.218, 19.744], [-19.756, 5.264, 19.721], [-4.69, 5.294, 19.698], [-7.211, 3.81, 19.674], [-12.232, 3.76, 19.722], [-17.223, 3.796, 19.742], [-2.17, 3.851, 19.68], [-8.836, 1.011, 20.769], [-13.847, 0.988, 20.813], [-18.862, 1.022, 20.829], [-3.816, 1.074, 20.792], [-6.314, 2.373, 20.783], [-11.346, 2.303, 20.794], [-16.359, 2.314, 20.817], [-1.307, 2.377, 20.79], [-8.827, 3.85, 20.828], [-13.857, 3.814, 20.871], [-18.879, 3.857, 20.872], [-3.812, 3.908, 20.852], [-6.342, 5.222, 20.818], [-11.332, 5.152, 20.867], [-16.356, 5.154, 20.91], [-1.315, 5.21, 20.861], [-7.201, 0.993, 21.935], [-12.218, 0.942, 21.969], [-17.24, 0.959, 21.992], [-2.192, 1.004, 21.958], [-9.71, 2.388, 21.943], [-14.729, 2.361, 21.981], [-19.753, 2.402, 21.968], [-4.695, 2.438, 21.955], [-10.588, 3.847, 23.054], [-15.605, 3.832, 23.074], [-0.569, 3.87, 23.059], [-5.573, 3.891, 23.054], [-8.082, 5.202, 23.037], [-13.104, 5.162, 23.077], [-18.121, 5.177, 23.08], [-3.066, 5.222, 23.067], [-10.585, 1.013, 23.106], [-15.61, 0.998, 23.151], [-0.563, 1.029, 23.127], [-5.571, 1.049, 23.109], [-8.077, 2.364, 23.098], [-13.093, 2.32, 23.136], [-18.126, 2.343, 23.132], [-3.072, 2.378, 23.121], [-9.711, 5.245, 24.205], [-14.727, 5.205, 24.242], [-19.758, 5.222, 24.231], [-4.698, 5.27, 24.223], [-7.204, 3.841, 24.205], [-12.216, 3.802, 24.228], [-17.237, 3.784, 24.232], [-2.195, 3.832, 24.227], [-8.83, 1.05, 25.292], [-13.838, 0.99, 25.346], [-18.877, 0.986, 25.337], [-3.83, 1.051, 25.342], [-6.326, 2.391, 25.318], [-11.352, 2.349, 25.328], [-16.352, 2.301, 25.319], [-1.316, 2.35, 25.318], [-8.832, 3.885, 25.362], [-13.839, 3.829, 25.406], [-18.869, 3.83, 25.385], [-3.823, 3.898, 25.387], [-6.33, 5.228, 25.375], [-11.33, 5.187, 25.382], [-16.353, 5.127, 25.402], [-1.311, 5.19, 25.396], [-7.207, 1.018, 26.472], [-12.214, 0.962, 26.501], [-17.242, 0.909, 26.472], [-2.185, 0.99, 26.494], [-9.72, 2.425, 26.457], [-14.711, 2.353, 26.501], [-19.762, 2.391, 26.474], [-4.718, 2.45, 26.496]]}}, {"contact_face": "(101)", "contact_strains_percent": [-0.7, -1.1], "area_angstrom2": 113.9, "formula": "C54Al64As65V110", "electron_barrier_eV": 0.7, "hole_barrier_eV": 1.29, "interface_energy_J_per_m2": 1.94, "rough_electron_barriers_at_the_semiconductors_upper_and_lower_faces_from_the_field_in_its_middle_eV": [0.78, 0.62], "k_mesh": [6, 2, 1], "largest_force_eV_per_angstrom": 0.105, "relaxation_settled": true, "thickest_mixed_layer_angstrom": 0.2, "contact_atoms": 164, "contact_atoms_over_3.6_angstrom_from_the_semiconductors": 109, "structure_from_the_learned_potential": {"lattice_angstrom": [[0.0, 5.676, 0.0], [-20.069, 0.0, 0.0], [2.488, 0.07, 41.196]], "species": ["V", "V", "V", "V", "V", "V", "C", "C", "C", "C", "C", "C", "V", "V", "V", "V", "V", "V", "V", "V", "V", "V", "V", "V", "C", "C", "C", "C", "C", "V", "C", "V", "V", "V", "V", "V", "V", "Al", "Al", "As", "V", "As", "As", "As", "Al", "Al", "As", "As", "As", "As", "Al", "Al", "Al", "As", "Al", "As", "Al", "Al", "Al", "Al", "As", "Al", "Al", "As", "As", "As", "As", "Al", "As", "Al", "As", "Al", "As", "Al", "As", "Al", "As", "Al", "As", "Al", "As", "Al", "As", "Al", "As", "Al", "As", "Al", "As", "Al", "As", "Al", "As", "Al", "As", "Al", "As", "Al", "As", "Al", "As", "Al", "As", "Al", "As", "Al", "As", "Al", "As", "Al", "As", "Al", "As", "Al", "As", "Al", "As", "Al", "As", "Al", "As", "Al", "As", "Al", "As", "Al", "As", "Al", "As", "Al", "As", "Al", "As", "Al", "As", "Al", "As", "As", "As", "As", "As", "Al", "As", "Al", "Al", "Al", "Al", "Al", "As", "Al", "Al", "Al", "Al", "As", "As", "As", "As", "As", "Al", "As", "Al", "As", "As", "As", "Al", "Al", "Al", "V", "V", "V", "V", "V", "C", "C", "V", "C", "C", "C", "C", "V", "V", "V", "V", "V", "V", "V", "V", "V", "V", "V", "V", "C", "C", "C", "C", "C", "C", "V", "V", "V", "V", "V", "V", "V", "V", "V", "V", "V", "V", "C", "C", "C", "C", "C", "C", "V", "V", "V", "V", "V", "V", "V", "V", "V", "V", "V", "V", "C", "C", "C", "C", "C", "C", "V", "V", "V", "V", "V", "V", "V", "V", "V", "V", "V", "V", "C", "C", "C", "C", "C", "C", "V", "V", "V", "V", "V", "V", "V", "V", "V", "V", "V", "V", "C", "C", "C", "C", "C", "C", "V", "V", "V", "V", "V", "V", "V", "V", "V", "V", "V", "V", "C", "C", "C", "C", "C", "C", "V", "V", "V", "V", "V", "V"], "cartesian_positions_angstrom": [[-12.339, 2.116, -15.872], [-18.966, 2.038, -15.812], [-18.939, 4.907, -15.817], [-5.626, 1.985, -15.786], [-12.275, 4.959, -15.772], [-5.559, 4.854, -15.728], [-4.175, 3.358, -15.622], [-10.89, 3.46, -15.598], [-0.832, 4.787, -15.591], [-14.268, 4.892, -15.487], [-7.542, 4.804, -15.487], [-17.592, 3.477, -15.483], [-9.513, 4.908, -15.37], [-2.796, 4.821, -15.336], [-2.74, 1.954, -15.322], [-16.165, 2.136, -15.27], [-9.462, 2.056, -15.281], [-16.245, 4.966, -15.152], [-7.473, 3.269, -14.172], [-0.735, 3.327, -14.182], [-0.677, 0.544, -14.174], [-14.163, 3.51, -14.046], [-14.115, 0.649, -14.04], [-7.511, 0.485, -13.973], [-12.716, 2.119, -13.905], [-9.488, 0.484, -13.859], [-16.091, 0.771, -13.835], [-2.645, 0.506, -13.833], [-19.431, 1.947, -13.798], [-11.38, 0.641, -13.743], [-6.037, 1.92, -13.702], [-4.511, 3.26, -13.721], [-11.275, 3.46, -13.694], [-4.601, 0.514, -13.632], [-18.12, 3.359, -13.559], [-18.035, 0.598, -13.45], [-2.308, 4.703, -12.609], [-9.378, 2.01, -12.528], [-2.483, 2.037, -12.525], [-16.102, 4.334, -12.44], [-16.029, 1.869, -12.293], [-19.85, 4.73, -12.306], [-12.738, 4.846, -12.226], [-8.114, 4.321, -12.043], [-13.297, 2.223, -12.013], [-6.255, 2.655, -11.825], [-4.621, 4.574, -11.723], [-17.958, 1.534, -10.338], [-10.031, 1.363, -10.138], [-1.992, 1.406, -10.134], [-16.116, 5.601, -10.138], [-19.961, 5.758, -10.081], [-12.133, 5.708, -9.995], [-14.152, 1.481, -9.885], [-8.069, 5.596, -9.95], [-6.098, 1.382, -9.804], [-4.019, 5.768, -9.753], [-18.032, 2.77, -8.127], [-10.04, 2.769, -8.074], [-1.951, 2.833, -8.059], [-20.011, 4.265, -8.1], [-14.072, 2.924, -7.939], [-6.059, 2.89, -7.928], [-16.083, 4.274, -8.065], [-12.024, 4.239, -8.046], [-8.08, 4.215, -7.976], [-3.99, 4.191, -7.942], [-12.041, 0.0, -6.021], [-14.048, 1.419, -6.021], [-8.028, 0.0, -6.021], [-10.034, 1.419, -6.021], [-4.014, 0.0, -6.021], [-6.021, 1.419, -6.021], [0.0, 0.0, -6.021], [-2.007, 1.419, -6.021], [-16.055, 0.0, -6.021], [-18.062, 1.419, -6.021], [-10.034, 2.838, -4.014], [-12.041, 4.257, -4.014], [-6.021, 2.838, -4.014], [-8.028, 4.257, -4.014], [-2.007, 2.838, -4.014], [-4.014, 4.257, -4.014], [-18.062, 2.838, -4.014], [0.0, 4.257, -4.014], [-14.048, 2.838, -4.014], [-16.055, 4.257, -4.014], [-8.028, 0.0, -2.007], [-10.034, 1.419, -2.007], [-4.014, 0.0, -2.007], [-6.021, 1.419, -2.007], [0.0, 0.0, -2.007], [-2.007, 1.419, -2.007], [-16.055, 0.0, -2.007], [-18.062, 1.419, -2.007], [-12.041, 0.0, -2.007], [-14.048, 1.419, -2.007], [-6.021, 2.838, 0.0], [-8.028, 4.257, 0.0], [-2.007, 2.838, 0.0], [-4.014, 4.257, 0.0], [-18.062, 2.838, 0.0], [0.0, 4.257, 0.0], [-14.048, 2.838, 0.0], [-16.055, 4.257, 0.0], [-10.034, 2.838, 0.0], [-12.041, 4.257, 0.0], [-4.014, 0.0, 2.007], [-6.021, 1.419, 2.007], [0.0, 0.0, 2.007], [-2.007, 1.419, 2.007], [-16.055, 0.0, 2.007], [-18.062, 1.419, 2.007], [-12.041, 0.0, 2.007], [-14.048, 1.419, 2.007], [-8.028, 0.0, 2.007], [-10.034, 1.419, 2.007], [-2.007, 2.838, 4.014], [-4.014, 4.257, 4.014], [-18.062, 2.838, 4.014], [0.0, 4.257, 4.014], [-14.048, 2.838, 4.014], [-16.055, 4.257, 4.014], [-10.034, 2.838, 4.014], [-12.041, 4.257, 4.014], [-6.021, 2.838, 4.014], [-8.028, 4.257, 4.014], [0.0, 0.0, 6.021], [-2.007, 1.419, 6.021], [-16.055, 0.0, 6.021], [-18.062, 1.419, 6.021], [-12.041, 0.0, 6.021], [-14.048, 1.419, 6.021], [-8.028, 0.0, 6.021], [-10.034, 1.419, 6.021], [-4.014, 0.0, 6.021], [-6.021, 1.419, 6.021], [-4.05, 4.204, 7.931], [-20.009, 4.244, 7.986], [-12.01, 4.201, 8.001], [-8.095, 4.237, 8.055], [-1.969, 2.927, 7.905], [-16.038, 4.281, 8.109], [-6.088, 2.849, 8.03], [-14.017, 2.852, 8.02], [-18.026, 2.811, 8.08], [-10.068, 2.733, 8.136], [-4.058, 5.823, 9.697], [-1.974, 1.42, 9.772], [-20.042, 5.67, 9.936], [-8.15, 5.722, 10.003], [-12.034, 5.528, 10.022], [-15.968, 5.793, 10.084], [-13.905, 1.439, 10.011], [-6.088, 1.443, 10.079], [-18.087, 1.445, 10.185], [-10.165, 1.428, 10.306], [-3.522, 4.661, 11.706], [-1.946, 2.668, 11.811], [-0.14, 4.406, 12.03], [-12.557, 1.975, 12.031], [-8.43, 4.765, 12.235], [-15.527, 5.014, 12.339], [-12.163, 4.304, 12.331], [-5.732, 2.004, 12.494], [-18.954, 2.079, 12.515], [-5.843, 4.684, 12.642], [-10.306, 0.684, 13.313], [-10.114, 3.427, 13.53], [-3.624, 0.554, 13.639], [-17.022, 3.55, 13.643], [-3.713, 3.306, 13.702], [-2.197, 1.986, 13.693], [-12.237, 0.946, 13.678], [-16.929, 0.779, 13.761], [-8.871, 1.957, 13.764], [-15.586, 2.232, 13.781], [-5.556, 0.563, 13.862], [-18.82, 0.558, 13.84], [-0.724, 0.56, 13.95], [-14.226, 3.625, 13.932], [-7.532, 0.561, 14.108], [-14.206, 0.838, 14.073], [-0.757, 3.342, 14.156], [-7.507, 3.313, 14.169], [-12.098, 4.992, 14.938], [-18.851, 2.144, 15.251], [-5.484, 2.036, 15.312], [-12.088, 2.154, 15.253], [-5.437, 4.881, 15.328], [-18.791, 4.986, 15.343], [-14.042, 4.955, 15.41], [-10.722, 3.554, 15.423], [-0.691, 4.879, 15.468], [-7.4, 4.834, 15.546], [-17.414, 3.543, 15.551], [-4.046, 3.425, 15.607], [-2.671, 4.923, 15.713], [-16.025, 5.033, 15.742], [-2.607, 2.05, 15.772], [-9.364, 4.968, 15.755], [-9.351, 2.093, 15.776], [-15.972, 2.188, 15.824], [-7.305, 3.419, 16.968], [-0.61, 3.442, 16.934], [-13.961, 3.519, 16.882], [-7.266, 0.573, 16.978], [-0.57, 0.593, 16.934], [-13.907, 0.648, 16.867], [-5.89, 2.024, 17.253], [-19.262, 2.064, 17.209], [-12.561, 2.116, 17.177], [-9.223, 0.683, 17.209], [-2.535, 0.634, 17.197], [-15.88, 0.72, 17.203], [-4.5, 0.573, 17.469], [-17.867, 0.636, 17.45], [-11.187, 0.66, 17.442], [-4.462, 3.402, 17.52], [-17.845, 3.468, 17.482], [-11.156, 3.522, 17.412], [-9.146, 2.129, 18.628], [-2.438, 2.092, 18.627], [-15.788, 2.151, 18.62], [-9.109, 4.967, 18.65], [-2.406, 4.937, 18.647], [-15.767, 4.992, 18.623], [-7.73, 3.504, 18.912], [-1.029, 3.494, 18.892], [-14.392, 3.545, 18.86], [-4.376, 4.871, 18.913], [-17.739, 4.917, 18.886], [-11.073, 4.918, 18.878], [-6.347, 4.943, 19.158], [-19.715, 4.955, 19.128], [-13.029, 4.998, 19.124], [-6.324, 2.102, 19.188], [-19.692, 2.109, 19.152], [-12.99, 2.156, 19.13], [-4.276, 3.436, 20.332], [-17.647, 3.464, 20.299], [-10.983, 3.484, 20.306], [-4.248, 0.593, 20.348], [-17.618, 0.625, 20.329], [-10.945, 0.638, 20.324], [-2.87, 2.044, 20.588], [-16.234, 2.087, 20.568], [-9.574, 2.083, 20.584], [-6.217, 0.662, 20.598], [-19.593, 0.665, 20.57], [-12.904, 0.723, 20.573], [-1.495, 0.595, 20.826], [-14.864, 0.642, 20.824], [-8.193, 0.621, 20.829], [-1.464, 3.439, 20.844], [-14.826, 3.489, 20.84], [-8.163, 3.461, 20.858], [-6.117, 2.108, 22.015], [-19.49, 2.111, 21.974], [-12.821, 2.159, 22.011], [-6.097, 4.95, 22.036], [-19.466, 4.948, 22.007], [-12.78, 5.0, 22.018], [-4.711, 3.492, 22.284], [-18.08, 3.51, 22.247], [-11.415, 3.543, 22.278], [-1.367, 4.874, 22.264], [-14.737, 4.921, 22.271], [-8.072, 4.91, 22.273], [-3.338, 4.938, 22.53], [-16.703, 4.973, 22.504], [-10.042, 4.99, 22.523], [-3.304, 2.088, 22.548], [-16.667, 2.134, 22.522], [-10.02, 2.144, 22.53], [-1.28, 3.403, 23.659], [-14.66, 3.511, 23.728], [-7.964, 3.458, 23.675], [-1.243, 0.576, 23.708], [-14.618, 0.658, 23.707], [-7.942, 0.627, 23.708], [-19.923, 2.03, 23.917], [-13.249, 2.122, 23.972], [-6.547, 2.057, 23.959], [-3.205, 0.635, 23.985], [-16.583, 0.697, 23.941], [-9.922, 0.711, 23.954], [-18.545, 0.588, 24.176], [-11.896, 0.659, 24.256], [-5.172, 0.59, 24.244], [-18.519, 3.434, 24.19], [-11.845, 3.521, 24.249], [-5.134, 3.439, 24.242]]}, "structure_relaxed_in_r2scan": {"lattice_angstrom": [[0.0, 5.676, 0.0], [-20.069, 0.0, 0.0], [2.506, 0.049, 41.18]], "species": ["V", "V", "V", "V", "V", "V", "C", "C", "C", "C", "C", "C", "V", "V", "V", "V", "V", "V", "V", "V", "V", "V", "V", "V", "C", "C", "C", "C", "C", "V", "C", "V", "V", "V", "V", "V", "V", "Al", "Al", "As", "V", "As", "As", "As", "Al", "Al", "As", "As", "As", "As", "Al", "Al", "Al", "As", "Al", "As", "Al", "Al", "Al", "Al", "As", "Al", "Al", "As", "As", "As", "As", "Al", "As", "Al", "As", "Al", "As", "Al", "As", "Al", "As", "Al", "As", "Al", "As", "Al", "As", "Al", "As", "Al", "As", "Al", "As", "Al", "As", "Al", "As", "Al", "As", "Al", "As", "Al", "As", "Al", "As", "Al", "As", "Al", "As", "Al", "As", "Al", "As", "Al", "As", "Al", "As", "Al", "As", "Al", "As", "Al", "As", "Al", "As", "Al", "As", "Al", "As", "Al", "As", "Al", "As", "Al", "As", "Al", "As", "Al", "As", "Al", "As", "As", "As", "As", "As", "Al", "As", "Al", "Al", "Al", "Al", "Al", "As", "Al", "Al", "Al", "Al", "As", "As", "As", "As", "As", "Al", "As", "Al", "As", "As", "As", "Al", "Al", "Al", "V", "V", "V", "V", "V", "C", "C", "V", "C", "C", "C", "C", "V", "V", "V", "V", "V", "V", "V", "V", "V", "V", "V", "V", "C", "C", "C", "C", "C", "C", "V", "V", "V", "V", "V", "V", "V", "V", "V", "V", "V", "V", "C", "C", "C", "C", "C", "C", "V", "V", "V", "V", "V", "V", "V", "V", "V", "V", "V", "V", "C", "C", "C", "C", "C", "C", "V", "V", "V", "V", "V", "V", "V", "V", "V", "V", "V", "V", "C", "C", "C", "C", "C", "C", "V", "V", "V", "V", "V", "V", "V", "V", "V", "V", "V", "V", "C", "C", "C", "C", "C", "C", "V", "V", "V", "V", "V", "V", "V", "V", "V", "V", "V", "V", "C", "C", "C", "C", "C", "C", "V", "V", "V", "V", "V", "V"], "cartesian_positions_angstrom": [[-12.386, 2.149, -15.898], [-18.983, 2.049, -15.806], [-18.941, 4.917, -15.8], [-5.644, 1.989, -15.76], [-12.304, 4.969, -15.815], [-5.588, 4.865, -15.736], [-4.202, 3.371, -15.614], [-10.934, 3.466, -15.6], [-0.847, 4.809, -15.579], [-14.288, 4.92, -15.51], [-7.572, 4.819, -15.468], [-17.603, 3.479, -15.473], [-9.56, 4.908, -15.356], [-2.813, 4.832, -15.329], [-2.754, 1.978, -15.309], [-16.168, 2.161, -15.266], [-9.507, 2.056, -15.293], [-16.257, 4.99, -15.173], [-7.523, 3.254, -14.192], [-0.76, 3.343, -14.202], [-0.694, 0.568, -14.174], [-14.231, 3.518, -14.072], [-14.148, 0.63, -14.038], [-7.563, 0.491, -13.998], [-12.774, 2.107, -13.954], [-9.53, 0.481, -13.814], [-16.116, 0.776, -13.83], [-2.666, 0.536, -13.825], [-19.45, 1.969, -13.775], [-11.424, 0.622, -13.765], [-6.088, 1.914, -13.676], [-4.564, 3.29, -13.719], [-11.364, 3.438, -13.706], [-4.629, 0.535, -13.674], [-18.095, 3.333, -13.545], [-18.088, 0.582, -13.509], [-2.353, 4.696, -12.658], [-9.494, 2.021, -12.497], [-2.524, 2.06, -12.523], [-16.126, 4.406, -12.425], [-16.063, 1.914, -12.321], [-19.863, 4.732, -12.334], [-12.759, 4.869, -12.216], [-8.163, 4.337, -12.06], [-13.229, 2.227, -12.032], [-6.295, 2.671, -11.821], [-4.641, 4.598, -11.722], [-17.964, 1.545, -10.312], [-10.009, 1.35, -10.093], [-1.987, 1.394, -10.134], [-16.118, 5.63, -10.111], [-19.944, 5.747, -10.105], [-12.129, 5.727, -9.995], [-14.157, 1.494, -9.924], [-8.071, 5.571, -9.93], [-6.114, 1.378, -9.811], [-4.029, 5.78, -9.753], [-18.018, 2.777, -8.128], [-10.038, 2.768, -8.073], [-1.948, 2.832, -8.074], [-20.01, 4.268, -8.099], [-14.065, 2.918, -7.963], [-6.058, 2.885, -7.939], [-16.072, 4.281, -8.058], [-12.019, 4.247, -8.042], [-8.073, 4.204, -7.948], [-3.988, 4.194, -7.942], [-12.041, 0.0, -6.021], [-14.048, 1.419, -6.021], [-8.028, 0.0, -6.021], [-10.034, 1.419, -6.021], [-4.014, 0.0, -6.021], [-6.021, 1.419, -6.021], [0.0, 0.0, -6.021], [-2.007, 1.419, -6.021], [-16.055, 0.0, -6.021], [-18.062, 1.419, -6.021], [-10.034, 2.838, -4.014], [-12.041, 4.257, -4.014], [-6.021, 2.838, -4.014], [-8.028, 4.257, -4.014], [-2.007, 2.838, -4.014], [-4.014, 4.257, -4.014], [-18.062, 2.838, -4.014], [0.0, 4.257, -4.014], [-14.048, 2.838, -4.014], [-16.055, 4.257, -4.014], [-8.028, 0.0, -2.007], [-10.034, 1.419, -2.007], [-4.014, 0.0, -2.007], [-6.021, 1.419, -2.007], [0.0, 0.0, -2.007], [-2.007, 1.419, -2.007], [-16.055, 0.0, -2.007], [-18.062, 1.419, -2.007], [-12.041, 0.0, -2.007], [-14.048, 1.419, -2.007], [-6.021, 2.838, 0.0], [-8.028, 4.257, 0.0], [-2.007, 2.838, 0.0], [-4.014, 4.257, 0.0], [-18.062, 2.838, 0.0], [0.0, 4.257, 0.0], [-14.048, 2.838, 0.0], [-16.055, 4.257, 0.0], [-10.034, 2.838, 0.0], [-12.041, 4.257, 0.0], [-4.014, 0.0, 2.007], [-6.021, 1.419, 2.007], [0.0, 0.0, 2.007], [-2.007, 1.419, 2.007], [-16.055, 0.0, 2.007], [-18.062, 1.419, 2.007], [-12.041, 0.0, 2.007], [-14.048, 1.419, 2.007], [-8.028, 0.0, 2.007], [-10.034, 1.419, 2.007], [-2.007, 2.838, 4.014], [-4.014, 4.257, 4.014], [-18.062, 2.838, 4.014], [0.0, 4.257, 4.014], [-14.048, 2.838, 4.014], [-16.055, 4.257, 4.014], [-10.034, 2.838, 4.014], [-12.041, 4.257, 4.014], [-6.021, 2.838, 4.014], [-8.028, 4.257, 4.014], [0.0, 0.0, 6.021], [-2.007, 1.419, 6.021], [-16.055, 0.0, 6.021], [-18.062, 1.419, 6.021], [-12.041, 0.0, 6.021], [-14.048, 1.419, 6.021], [-8.028, 0.0, 6.021], [-10.034, 1.419, 6.021], [-4.014, 0.0, 6.021], [-6.021, 1.419, 6.021], [-4.036, 4.201, 7.92], [-20.004, 4.243, 7.977], [-11.99, 4.218, 8.006], [-8.085, 4.231, 8.037], [-1.959, 2.918, 7.926], [-16.032, 4.288, 8.106], [-6.078, 2.854, 8.025], [-13.998, 2.869, 8.022], [-18.023, 2.812, 8.095], [-10.059, 2.727, 8.142], [-4.068, 5.822, 9.691], [-1.968, 1.404, 9.786], [-20.039, 5.658, 9.943], [-8.125, 5.724, 9.979], [-12.0, 5.564, 10.034], [-15.972, 5.811, 10.09], [-13.903, 1.444, 9.993], [-6.084, 1.45, 10.043], [-18.091, 1.454, 10.193], [-10.108, 1.429, 10.282], [-3.558, 4.677, 11.702], [-1.954, 2.644, 11.829], [-0.155, 4.441, 12.063], [-12.791, 2.027, 12.132], [-8.385, 4.791, 12.249], [-15.536, 5.022, 12.347], [-12.123, 4.307, 12.34], [-5.67, 2.024, 12.458], [-18.972, 2.056, 12.553], [-5.829, 4.65, 12.697], [-10.309, 0.702, 13.332], [-10.1, 3.469, 13.553], [-3.638, 0.556, 13.674], [-17.024, 3.534, 13.636], [-3.673, 3.312, 13.717], [-2.194, 1.962, 13.704], [-12.247, 0.939, 13.676], [-16.935, 0.744, 13.787], [-8.874, 1.981, 13.783], [-15.615, 2.227, 13.786], [-5.582, 0.592, 13.835], [-18.814, 0.503, 13.824], [-0.716, 0.562, 14.018], [-14.244, 3.64, 13.946], [-7.548, 0.581, 14.118], [-14.224, 0.859, 14.095], [-0.764, 3.342, 14.165], [-7.49, 3.326, 14.195], [-12.123, 4.991, 14.968], [-18.858, 2.111, 15.287], [-5.5, 2.049, 15.303], [-12.107, 2.152, 15.262], [-5.437, 4.905, 15.334], [-18.794, 4.971, 15.373], [-14.068, 4.969, 15.413], [-10.744, 3.547, 15.424], [-0.704, 4.873, 15.478], [-7.409, 4.855, 15.538], [-17.434, 3.524, 15.547], [-4.056, 3.425, 15.608], [-2.678, 4.915, 15.748], [-16.05, 5.02, 15.748], [-2.613, 2.05, 15.779], [-9.387, 4.982, 15.725], [-9.357, 2.117, 15.794], [-15.979, 2.199, 15.84], [-7.345, 3.424, 16.956], [-0.63, 3.438, 16.936], [-13.981, 3.501, 16.869], [-7.278, 0.576, 16.974], [-0.568, 0.583, 16.959], [-13.91, 0.626, 16.88], [-5.903, 2.045, 17.24], [-19.265, 2.072, 17.22], [-12.566, 2.12, 17.173], [-9.244, 0.674, 17.196], [-2.548, 0.627, 17.201], [-15.885, 0.702, 17.197], [-4.522, 0.573, 17.45], [-17.873, 0.628, 17.448], [-11.212, 0.633, 17.41], [-4.471, 3.406, 17.519], [-17.846, 3.474, 17.485], [-11.152, 3.518, 17.413], [-9.176, 2.129, 18.612], [-2.454, 2.086, 18.626], [-15.816, 2.141, 18.611], [-9.108, 4.974, 18.648], [-2.412, 4.94, 18.653], [-15.764, 4.986, 18.631], [-7.744, 3.488, 18.904], [-1.04, 3.481, 18.898], [-14.396, 3.517, 18.85], [-4.386, 4.884, 18.907], [-17.742, 4.927, 18.888], [-11.082, 4.93, 18.869], [-6.361, 4.94, 19.134], [-19.73, 4.958, 19.112], [-13.047, 4.996, 19.109], [-6.325, 2.095, 19.18], [-19.683, 2.114, 19.164], [-12.974, 2.148, 19.126], [-4.305, 3.43, 20.326], [-17.671, 3.459, 20.294], [-11.008, 3.477, 20.288], [-4.256, 0.59, 20.35], [-17.622, 0.619, 20.34], [-10.95, 0.627, 20.324], [-2.884, 2.057, 20.591], [-16.244, 2.098, 20.562], [-9.586, 2.087, 20.573], [-6.23, 0.644, 20.589], [-19.603, 0.646, 20.568], [-12.918, 0.702, 20.56], [-1.511, 0.589, 20.82], [-14.886, 0.628, 20.801], [-8.207, 0.61, 20.806], [-1.462, 3.429, 20.852], [-14.819, 3.481, 20.834], [-8.16, 3.447, 20.85], [-6.146, 2.102, 22.005], [-19.51, 2.101, 21.974], [-12.854, 2.149, 21.992], [-6.098, 4.952, 22.044], [-19.471, 4.945, 22.018], [-12.788, 5.0, 22.014], [-4.724, 3.478, 22.281], [-18.088, 3.494, 22.242], [-11.435, 3.52, 22.257], [-1.379, 4.886, 22.264], [-14.754, 4.928, 22.26], [-8.084, 4.916, 22.255], [-3.354, 4.939, 22.529], [-16.726, 4.984, 22.492], [-10.06, 4.978, 22.493], [-3.31, 2.086, 22.557], [-16.655, 2.138, 22.528], [-10.018, 2.137, 22.521], [-1.298, 3.405, 23.649], [-14.683, 3.506, 23.714], [-7.977, 3.464, 23.654], [-1.243, 0.574, 23.721], [-14.615, 0.644, 23.709], [-7.955, 0.619, 23.693], [-19.926, 2.044, 23.921], [-13.266, 2.123, 23.956], [-6.568, 2.063, 23.953], [-3.213, 0.626, 23.987], [-16.587, 0.683, 23.944], [-9.938, 0.692, 23.926], [-18.554, 0.584, 24.182], [-11.912, 0.636, 24.199], [-5.194, 0.586, 24.234], [-18.497, 3.427, 24.186], [-11.852, 3.51, 24.226], [-5.142, 3.439, 24.24]]}}, {"contact_face": "(110)", "contact_strains_percent": [-1.7, -4.8], "area_angstrom2": 68.4, "formula": "C24Al42As45V56", "electron_barrier_eV": 0.66, "hole_barrier_eV": 1.33, "interface_energy_J_per_m2": 1.5, "k_mesh": [4, 4, 1], "largest_force_eV_per_angstrom": 0.063, "relaxation_settled": true, "thickest_mixed_layer_angstrom": 0.0, "contact_atoms": 80, "contact_atoms_over_3.6_angstrom_from_the_semiconductors": 45, "structure_from_the_learned_potential": {"lattice_angstrom": [[4.014, 5.676, 0.0], [-8.028, 5.676, 0.0], [-2.387, -2.233, 41.254]], "species": ["V", "V", "V", "V", "C", "C", "C", "C", "V", "C", "C", "V", "V", "C", "V", "C", "V", "V", "V", "V", "V", "V", "V", "V", "As", "As", "As", "Al", "As", "Al", "As", "Al", "As", "Al", "As", "As", "Al", "As", "Al", "Al", "Al", "Al", "Al", "As", "As", "As", "Al", "As", "Al", "As", "Al", "As", "Al", "As", "Al", "As", "Al", "As", "Al", "As", "Al", "As", "Al", "As", "Al", "As", "Al", "As", "Al", "As", "Al", "As", "Al", "As", "Al", "As", "Al", "As", "Al", "As", "Al", "As", "Al", "As", "Al", "As", "Al", "As", "As", "As", "As", "Al", "Al", "Al", "As", "Al", "Al", "Al", "As", "As", "Al", "As", "Al", "As", "Al", "As", "As", "Al", "Al", "As", "As", "V", "V", "V", "V", "V", "V", "V", "V", "V", "V", "C", "C", "V", "C", "C", "V", "C", "C", "C", "C", "V", "V", "V", "V", "V", "V", "V", "V", "V", "V", "V", "V", "V", "V", "V", "V", "C", "C", "C", "C", "C", "C", "C", "C", "V", "V", "V", "V", "V", "V", "V", "V", "V", "V", "V", "V"], "cartesian_positions_angstrom": [[-3.399, 7.826, -17.425], [0.021, 1.102, -17.378], [0.59, 4.97, -17.375], [-3.978, 3.971, -17.362], [-3.698, 5.889, -17.366], [0.298, 3.022, -17.362], [-1.678, 8.705, -17.345], [2.301, 5.872, -17.328], [-6.017, 8.294, -16.482], [-2.308, 3.576, -16.421], [-4.326, 9.259, -16.426], [-2.617, 10.151, -16.398], [-2.032, 5.494, -16.382], [-6.321, 6.396, -16.375], [1.373, 7.325, -16.346], [-0.314, 6.408, -16.34], [-4.505, 6.218, -15.56], [-0.564, 3.203, -15.546], [2.755, 5.101, -15.528], [-1.208, 7.983, -15.523], [-7.353, 6.381, -14.625], [-3.806, 8.637, -14.556], [-2.994, 3.873, -14.536], [0.023, 5.425, -14.533], [1.532, 3.204, -14.206], [2.221, 7.111, -13.993], [-2.488, 6.372, -13.981], [-5.532, 4.476, -13.97], [-3.781, 10.15, -12.27], [-2.12, 8.2, -12.093], [-4.081, 3.93, -11.99], [-1.84, 2.87, -11.951], [-0.03, 4.548, -11.989], [2.054, 3.249, -11.822], [-5.939, 7.143, -10.117], [2.055, 7.083, -10.009], [-3.929, 11.393, -10.093], [-2.116, 7.024, -9.977], [-4.049, 5.561, -10.079], [-0.025, 5.764, -9.937], [-5.995, 8.513, -8.031], [-2.046, 8.51, -8.011], [-1.981, 2.847, -8.005], [-4.004, 9.966, -8.075], [-4.035, 4.216, -8.032], [0.023, 4.256, -8.015], [-4.014, 5.676, -6.021], [-2.007, 7.095, -6.021], [-8.028, 5.676, -6.021], [-6.021, 7.095, -6.021], [0.0, 5.676, -6.021], [-2.007, 1.419, -6.021], [-2.007, 8.514, -4.014], [-4.014, 4.257, -4.014], [-6.021, 8.514, -4.014], [-4.014, 9.934, -4.014], [-2.007, 2.838, -4.014], [0.0, 4.257, -4.014], [-4.014, 5.676, -2.007], [-2.007, 7.095, -2.007], [0.0, 0.0, -2.007], [-6.021, 7.095, -2.007], [0.0, 5.676, -2.007], [-2.007, 1.419, -2.007], [-2.007, 8.514, 0.0], [-4.014, 4.257, 0.0], [-6.021, 8.514, 0.0], [-4.014, 9.934, 0.0], [-2.007, 2.838, 0.0], [0.0, 4.257, 0.0], [-4.014, 5.676, 2.007], [-2.007, 7.095, 2.007], [-8.028, 5.676, 2.007], [-6.021, 7.095, 2.007], [0.0, 5.676, 2.007], [-2.007, 1.419, 2.007], [-2.007, 8.514, 4.014], [-4.014, 4.257, 4.014], [2.007, 2.838, 4.014], [-4.014, 9.934, 4.014], [-2.007, 2.838, 4.014], [0.0, 4.257, 4.014], [-4.014, 5.676, 6.021], [-2.007, 7.095, 6.021], [-8.028, 5.676, 6.021], [-6.021, 7.095, 6.021], [0.0, 5.676, 6.021], [-2.007, 1.419, 6.021], [-4.02, 9.886, 8.027], [-0.01, 4.27, 8.064], [-4.006, 4.301, 8.073], [-2.013, 2.867, 7.954], [-1.977, 8.522, 8.03], [-6.054, 8.5, 8.034], [2.021, 7.034, 9.874], [-4.016, 11.274, 10.031], [-4.007, 5.779, 10.065], [-0.02, 5.689, 10.082], [-6.089, 7.065, 10.063], [-1.974, 7.156, 10.1], [-2.066, 3.004, 11.613], [-4.069, 9.775, 12.046], [-1.857, 8.635, 12.07], [-3.96, 4.494, 12.13], [-6.107, 8.41, 12.106], [0.001, 4.346, 12.209], [1.965, 7.184, 13.511], [3.102, 5.086, 14.148], [-1.774, 4.197, 14.178], [-5.75, 7.01, 14.195], [-1.112, 7.714, 14.286], [0.396, 5.628, 14.747], [-4.32, 4.89, 14.769], [-3.537, 8.502, 14.822], [-0.105, 1.949, 14.993], [-2.911, 2.392, 15.737], [1.785, 3.416, 15.787], [-6.944, 5.237, 15.79], [-2.341, 6.134, 15.783], [-1.46, 8.686, 16.595], [-4.906, 6.871, 16.611], [0.848, 4.944, 16.619], [-5.184, 4.924, 16.627], [-0.845, 4.006, 16.638], [-3.178, 7.729, 16.658], [-1.174, 2.074, 16.662], [2.578, 5.833, 16.687], [0.214, 8.292, 17.569], [-5.799, 8.319, 17.6], [-1.792, 5.442, 17.6], [-3.767, 11.134, 17.616], [-0.091, 6.366, 17.607], [-3.527, 4.525, 17.612], [-4.071, 9.193, 17.644], [0.511, 1.705, 17.649], [-2.065, 2.28, 18.47], [-6.049, 5.128, 18.472], [1.318, 4.16, 18.468], [-2.684, 6.975, 18.472], [3.288, 5.587, 19.402], [-0.729, 8.428, 19.387], [-5.358, 7.46, 19.4], [-1.357, 4.615, 19.403], [0.676, 6.214, 20.245], [-3.327, 9.048, 20.251], [0.102, 2.367, 20.254], [-3.91, 5.2, 20.257], [0.38, 4.283, 20.286], [-3.624, 7.117, 20.28], [-1.621, 1.438, 20.279], [-5.631, 4.277, 20.282], [-6.25, 7.658, 21.212], [-2.244, 4.814, 21.226], [-4.251, 10.492, 21.218], [-0.24, 7.658, 21.211], [2.051, 3.898, 21.246], [-1.958, 6.729, 21.248], [-6.554, 5.727, 21.243], [-2.54, 2.883, 21.247], [-0.509, 4.483, 22.114], [-4.511, 7.316, 22.098], [2.877, 6.34, 22.095], [-1.136, 9.178, 22.097], [0.833, 2.134, 23.015], [-3.175, 4.938, 23.042], [-3.826, 9.638, 23.024], [0.192, 6.805, 23.021]]}, "structure_relaxed_in_r2scan": {"lattice_angstrom": [[4.014, 5.676, 0.0], [-8.028, 5.676, 0.0], [-2.368, -2.262, 41.243]], "species": ["V", "V", "V", "V", "C", "C", "C", "C", "V", "C", "C", "V", "V", "C", "V", "C", "V", "V", "V", "V", "V", "V", "V", "V", "As", "As", "As", "Al", "As", "Al", "As", "Al", "As", "Al", "As", "As", "Al", "As", "Al", "Al", "Al", "Al", "Al", "As", "As", "As", "Al", "As", "Al", "As", "Al", "As", "Al", "As", "Al", "As", "Al", "As", "Al", "As", "Al", "As", "Al", "As", "Al", "As", "Al", "As", "Al", "As", "Al", "As", "Al", "As", "Al", "As", "Al", "As", "Al", "As", "Al", "As", "Al", "As", "Al", "As", "Al", "As", "As", "As", "As", "Al", "Al", "Al", "As", "Al", "Al", "Al", "As", "As", "Al", "As", "Al", "As", "Al", "As", "As", "Al", "Al", "As", "As", "V", "V", "V", "V", "V", "V", "V", "V", "V", "V", "C", "C", "V", "C", "C", "V", "C", "C", "C", "C", "V", "V", "V", "V", "V", "V", "V", "V", "V", "V", "V", "V", "V", "V", "V", "V", "C", "C", "C", "C", "C", "C", "C", "C", "V", "V", "V", "V", "V", "V", "V", "V", "V", "V", "V", "V"], "cartesian_positions_angstrom": [[-3.432, 7.826, -17.416], [-0.004, 1.091, -17.355], [0.547, 4.958, -17.322], [-4.02, 3.969, -17.328], [-3.735, 5.881, -17.339], [0.251, 3.007, -17.339], [-1.709, 8.685, -17.327], [2.259, 5.873, -17.298], [-6.042, 8.301, -16.488], [-2.338, 3.561, -16.425], [-4.349, 9.275, -16.434], [-2.635, 10.166, -16.405], [-2.06, 5.481, -16.334], [-6.344, 6.411, -16.318], [1.319, 7.318, -16.299], [-0.349, 6.405, -16.265], [-4.497, 6.278, -15.545], [-0.612, 3.172, -15.514], [2.716, 5.083, -15.526], [-1.35, 7.958, -15.472], [-7.417, 6.327, -14.599], [-3.77, 8.679, -14.581], [-2.964, 3.909, -14.538], [-0.013, 5.317, -14.507], [1.525, 3.157, -14.193], [2.172, 7.077, -13.967], [-2.531, 6.344, -13.913], [-5.491, 4.492, -14.02], [-3.761, 10.155, -12.285], [-2.049, 8.229, -12.159], [-4.041, 3.957, -11.977], [-1.843, 2.849, -11.937], [-0.044, 4.513, -11.962], [2.071, 3.254, -11.823], [-5.926, 7.147, -10.105], [2.088, 7.065, -9.989], [-3.899, 11.375, -10.094], [-2.081, 7.066, -10.003], [-4.01, 5.585, -10.087], [-0.012, 5.775, -9.94], [-5.984, 8.513, -8.04], [-2.026, 8.515, -8.026], [-1.972, 2.846, -8.018], [-3.988, 9.965, -8.061], [-4.016, 4.232, -8.034], [0.032, 4.262, -8.01], [-4.014, 5.676, -6.021], [-2.007, 7.095, -6.021], [-8.028, 5.676, -6.021], [-6.021, 7.095, -6.021], [0.0, 5.676, -6.021], [-2.007, 1.419, -6.021], [-2.007, 8.514, -4.014], [-4.014, 4.257, -4.014], [-6.021, 8.514, -4.014], [-4.014, 9.934, -4.014], [-2.007, 2.838, -4.014], [0.0, 4.257, -4.014], [-4.014, 5.676, -2.007], [-2.007, 7.095, -2.007], [0.0, 0.0, -2.007], [-6.021, 7.095, -2.007], [0.0, 5.676, -2.007], [-2.007, 1.419, -2.007], [-2.007, 8.514, 0.0], [-4.014, 4.257, 0.0], [-6.021, 8.514, 0.0], [-4.014, 9.934, 0.0], [-2.007, 2.838, 0.0], [0.0, 4.257, 0.0], [-4.014, 5.676, 2.007], [-2.007, 7.095, 2.007], [-8.028, 5.676, 2.007], [-6.021, 7.095, 2.007], [0.0, 5.676, 2.007], [-2.007, 1.419, 2.007], [-2.007, 8.514, 4.014], [-4.014, 4.257, 4.014], [2.007, 2.838, 4.014], [-4.014, 9.934, 4.014], [-2.007, 2.838, 4.014], [0.0, 4.257, 4.014], [-4.014, 5.676, 6.021], [-2.007, 7.095, 6.021], [-8.028, 5.676, 6.021], [-6.021, 7.095, 6.021], [0.0, 5.676, 6.021], [-2.007, 1.419, 6.021], [-4.019, 9.893, 8.023], [-0.009, 4.273, 8.049], [-3.999, 4.311, 8.067], [-2.01, 2.866, 7.961], [-1.973, 8.529, 8.038], [-6.053, 8.5, 8.047], [2.021, 7.023, 9.859], [-4.011, 11.272, 10.049], [-4.01, 5.793, 10.066], [-0.026, 5.68, 10.086], [-6.091, 7.082, 10.069], [-1.968, 7.166, 10.091], [-2.053, 2.996, 11.606], [-4.053, 9.76, 12.047], [-1.828, 8.661, 12.056], [-3.935, 4.501, 12.104], [-6.104, 8.417, 12.141], [-0.003, 4.345, 12.191], [2.012, 7.206, 13.511], [3.078, 5.099, 14.148], [-1.721, 4.19, 14.208], [-5.773, 7.002, 14.202], [-1.151, 7.745, 14.288], [0.42, 5.697, 14.777], [-4.245, 4.895, 14.77], [-3.56, 8.576, 14.833], [-0.075, 1.921, 15.047], [-2.921, 2.399, 15.738], [1.805, 3.445, 15.788], [-6.979, 5.241, 15.812], [-2.321, 6.124, 15.798], [-1.481, 8.685, 16.602], [-4.916, 6.861, 16.605], [0.848, 4.956, 16.61], [-5.198, 4.91, 16.597], [-0.819, 3.988, 16.69], [-3.193, 7.712, 16.641], [-1.184, 2.083, 16.681], [2.561, 5.849, 16.716], [0.211, 8.3, 17.562], [-5.799, 8.338, 17.588], [-1.794, 5.452, 17.608], [-3.761, 11.138, 17.63], [-0.095, 6.373, 17.607], [-3.53, 4.531, 17.595], [-4.066, 9.19, 17.642], [0.512, 1.714, 17.662], [-2.062, 2.273, 18.486], [-6.026, 5.132, 18.475], [1.301, 4.192, 18.475], [-2.703, 6.984, 18.487], [3.288, 5.564, 19.396], [-0.729, 8.406, 19.374], [-5.382, 7.448, 19.386], [-1.383, 4.596, 19.394], [0.655, 6.202, 20.248], [-3.338, 9.034, 20.248], [0.09, 2.352, 20.25], [-3.92, 5.18, 20.262], [0.361, 4.265, 20.297], [-3.644, 7.096, 20.287], [-1.636, 1.416, 20.292], [-5.643, 4.256, 20.283], [-6.248, 7.655, 21.209], [-2.249, 4.81, 21.239], [-4.25, 10.487, 21.227], [-0.246, 7.66, 21.218], [2.042, 3.896, 21.263], [-1.968, 6.724, 21.27], [-6.552, 5.716, 21.253], [-2.545, 2.872, 21.278], [-0.512, 4.469, 22.142], [-4.506, 7.305, 22.116], [2.871, 6.339, 22.115], [-1.149, 9.18, 22.125], [0.812, 2.106, 22.998], [-3.18, 4.878, 23.064], [-3.866, 9.63, 23.04], [0.169, 6.771, 23.016]]}}, {"contact_face": "(010)", "contact_strains_percent": [3.8, -2.8], "area_angstrom2": 113.9, "formula": "C55Al70As70V122", "electron_barrier_eV": 0.69, "hole_barrier_eV": 1.31, "interface_energy_J_per_m2": 1.89, "k_mesh": [4, 2, 1], "largest_force_eV_per_angstrom": 0.095, "relaxation_settled": true, "thickest_mixed_layer_angstrom": 0.1, "contact_atoms": 177, "contact_atoms_over_3.6_angstrom_from_the_semiconductors": 122, "structure_from_the_learned_potential": {"lattice_angstrom": [[4.014, 5.676, 0.0], [-12.041, 11.353, 0.0], [-2.777, 4.682, 45.085]], "species": ["C", "C", "C", "C", "V", "V", "V", "V", "V", "V", "V", "V", "C", "V", "V", "V", "V", "V", "V", "C", "V", "V", "V", "V", "C", "V", "C", "C", "C", "V", "V", "V", "V", "V", "V", "V", "V", "V", "V", "V", "C", "C", "As", "Al", "Al", "V", "As", "As", "Al", "Al", "As", "Al", "As", "As", "As", "As", "Al", "As", "Al", "As", "Al", "Al", "Al", "Al", "Al", "Al", "Al", "As", "Al", "As", "As", "As", "As", "Al", "As", "Al", "As", "Al", "As", "Al", "As", "Al", "As", "Al", "As", "Al", "As", "Al", "As", "Al", "As", "Al", "As", "Al", "As", "Al", "As", "Al", "As", "Al", "As", "Al", "As", "Al", "As", "Al", "As", "Al", "As", "Al", "As", "Al", "As", "Al", "As", "Al", "As", "Al", "As", "Al", "As", "Al", "As", "Al", "As", "Al", "As", "Al", "As", "Al", "As", "Al", "As", "Al", "As", "Al", "As", "Al", "As", "Al", "As", "Al", "As", "As", "As", "As", "As", "As", "Al", "Al", "Al", "Al", "Al", "Al", "Al", "As", "Al", "Al", "As", "Al", "As", "As", "As", "Al", "Al", "As", "As", "As", "As", "Al", "Al", "As", "Al", "Al", "As", "As", "Al", "As", "Al", "Al", "Al", "As", "V", "As", "C", "C", "C", "V", "V", "V", "V", "V", "V", "V", "V", "V", "V", "V", "C", "C", "V", "C", "V", "C", "V", "C", "V", "V", "V", "V", "V", "V", "V", "V", "V", "V", "V", "C", "V", "V", "V", "C", "V", "C", "V", "C", "C", "C", "C", "C", "C", "C", "V", "V", "V", "V", "V", "V", "V", "V", "V", "V", "V", "V", "V", "V", "V", "V", "V", "V", "V", "V", "C", "C", "C", "C", "C", "C", "C", "C", "C", "C", "V", "V", "V", "V", "V", "V", "V", "V", "V", "V", "V", "V", "V", "V", "V", "V", "V", "V", "V", "V", "C", "C", "C", "C", "C", "C", "C", "C", "C", "C", "V", "V", "V", "V", "V", "V", "V", "V", "V", "V", "V", "V", "V", "V", "V", "V", "V", "V", "V", "V", "C", "C", "C", "C", "C"], "cartesian_positions_angstrom": [[-9.446, 11.07, -16.523], [-4.672, 12.207, -16.536], [0.855, 8.815, -16.501], [-3.916, 7.67, -16.511], [0.355, 2.8, -16.451], [-6.785, 15.247, -16.477], [-5.982, 10.681, -16.492], [-8.119, 12.59, -16.468], [-1.816, 4.646, -16.456], [-7.36, 8.038, -16.482], [3.076, 5.769, -16.412], [-2.599, 9.194, -16.457], [1.723, 4.272, -16.414], [-0.464, 7.296, -16.43], [-5.228, 6.149, -16.457], [-8.332, 10.085, -15.15], [-5.744, 13.186, -15.137], [-10.513, 12.031, -15.117], [-2.826, 6.725, -15.106], [-7.009, 11.609, -15.088], [-2.11, 2.17, -15.095], [-3.607, 11.237, -15.128], [-5.026, 8.62, -15.12], [-9.201, 14.632, -15.052], [-0.778, 3.714, -15.05], [-0.231, 9.799, -15.068], [-1.552, 8.276, -15.028], [-7.829, 16.144, -15.019], [-6.308, 7.082, -15.045], [0.639, 5.199, -14.919], [0.243, 2.559, -13.765], [-2.012, 4.654, -13.731], [-6.461, 15.31, -13.736], [-5.935, 10.587, -13.704], [-8.007, 12.557, -13.693], [3.187, 5.88, -13.667], [-2.649, 9.308, -13.673], [-7.398, 8.114, -13.69], [-5.278, 6.041, -13.664], [-0.477, 7.332, -13.63], [1.332, 6.554, -13.56], [-9.842, 13.369, -13.585], [-3.733, 11.366, -12.537], [-2.877, 6.973, -12.434], [-5.713, 13.077, -12.421], [-10.267, 11.811, -12.445], [-8.218, 10.269, -12.421], [-0.209, 9.665, -12.354], [-5.09, 8.396, -12.312], [-2.054, 2.303, -12.288], [-0.176, 4.375, -12.075], [2.046, 3.118, -11.927], [-7.975, 15.722, -11.796], [-5.84, 7.285, -10.068], [-2.08, 6.895, -10.055], [-6.013, 12.769, -10.004], [-4.115, 5.507, -10.08], [-10.011, 12.857, -9.991], [-8.012, 11.34, -10.085], [1.945, 7.108, -9.988], [-3.88, 11.591, -10.014], [-0.019, 5.635, -9.954], [-8.045, 17.153, -9.854], [-2.075, 8.436, -8.083], [-5.997, 14.199, -8.018], [-2.057, 2.841, -8.001], [-5.946, 8.569, -8.002], [-3.953, 9.997, -8.106], [-10.013, 14.244, -7.948], [-8.015, 9.929, -8.072], [-4.091, 4.177, -8.036], [-7.993, 15.613, -7.98], [-0.012, 4.211, -7.995], [-8.028, 11.353, -6.021], [-6.021, 12.772, -6.021], [-4.014, 5.676, -6.021], [-2.007, 7.095, -6.021], [-4.014, 11.353, -6.021], [-6.021, 7.095, -6.021], [0.0, 0.0, -6.021], [-10.034, 12.772, -6.021], [0.0, 5.676, -6.021], [2.007, 7.095, -6.021], [-6.021, 14.191, -4.014], [-8.028, 9.934, -4.014], [-2.007, 8.514, -4.014], [-4.014, 4.257, -4.014], [-6.021, 8.514, -4.014], [-4.014, 9.934, -4.014], [2.007, 2.838, -4.014], [-8.028, 15.61, -4.014], [-2.007, 2.838, -4.014], [0.0, 4.257, -4.014], [-8.028, 11.353, -2.007], [-6.021, 12.772, -2.007], [-4.014, 5.676, -2.007], [-2.007, 7.095, -2.007], [-4.014, 11.353, -2.007], [-6.021, 7.095, -2.007], [0.0, 0.0, -2.007], [-10.034, 12.772, -2.007], [0.0, 5.676, -2.007], [2.007, 7.095, -2.007], [-6.021, 14.191, 0.0], [-8.028, 9.934, 0.0], [-2.007, 8.514, 0.0], [-4.014, 4.257, 0.0], [-6.021, 8.514, 0.0], [-4.014, 9.934, 0.0], [2.007, 2.838, 0.0], [-8.028, 15.61, 0.0], [-2.007, 2.838, 0.0], [0.0, 4.257, 0.0], [-8.028, 11.353, 2.007], [-6.021, 12.772, 2.007], [-4.014, 5.676, 2.007], [-2.007, 7.095, 2.007], [-4.014, 11.353, 2.007], [-6.021, 7.095, 2.007], [0.0, 0.0, 2.007], [-10.034, 12.772, 2.007], [0.0, 5.676, 2.007], [2.007, 7.095, 2.007], [-6.021, 14.191, 4.014], [-8.028, 9.934, 4.014], [-2.007, 8.514, 4.014], [-4.014, 4.257, 4.014], [-6.021, 8.514, 4.014], [-4.014, 9.934, 4.014], [2.007, 2.838, 4.014], [-8.028, 15.61, 4.014], [-2.007, 2.838, 4.014], [0.0, 4.257, 4.014], [-8.028, 11.353, 6.021], [-6.021, 12.772, 6.021], [-4.014, 5.676, 6.021], [-2.007, 7.095, 6.021], [-4.014, 11.353, 6.021], [-6.021, 7.095, 6.021], [0.0, 0.0, 6.021], [-10.034, 12.772, 6.021], [0.0, 5.676, 6.021], [2.007, 7.095, 6.021], [-3.985, 9.912, 8.011], [-8.051, 9.916, 8.013], [-3.995, 4.258, 8.053], [-8.083, 15.585, 8.049], [0.017, 4.302, 8.064], [-6.021, 8.543, 7.971], [-6.057, 14.203, 7.984], [-1.971, 2.851, 8.049], [-10.08, 14.161, 8.036], [-1.976, 8.497, 8.049], [-3.99, 11.405, 9.929], [-8.086, 11.322, 10.006], [-6.052, 12.699, 9.924], [-3.997, 5.709, 10.035], [0.082, 5.754, 10.061], [-5.993, 7.128, 9.96], [-8.132, 16.935, 10.097], [-10.134, 12.65, 10.021], [-1.986, 7.103, 10.114], [2.07, 7.192, 10.152], [-6.038, 8.642, 11.861], [-6.074, 14.096, 11.884], [-3.987, 10.029, 11.99], [-8.13, 9.9, 12.003], [-4.016, 4.317, 12.054], [-8.134, 15.361, 12.045], [-10.169, 14.006, 12.022], [-1.888, 3.125, 12.068], [0.191, 4.463, 12.133], [-1.984, 8.54, 12.11], [-3.936, 11.654, 13.89], [-5.977, 7.308, 13.875], [-6.237, 12.689, 13.869], [-8.01, 10.79, 14.299], [-10.392, 12.541, 14.289], [0.945, 5.709, 14.371], [-8.787, 15.675, 14.426], [-3.71, 4.685, 14.478], [-2.181, 7.547, 14.482], [-4.236, 9.054, 14.517], [-1.757, 2.97, 14.61], [-9.527, 14.079, 15.528], [-3.778, 10.649, 15.633], [-8.669, 9.475, 15.657], [0.656, 3.357, 15.686], [-1.967, 9.827, 15.758], [-7.721, 13.346, 15.717], [-10.433, 10.334, 15.733], [-0.645, 0.906, 15.744], [-1.393, 5.416, 15.77], [0.084, 7.873, 15.78], [-6.806, 8.816, 15.768], [-4.432, 6.908, 15.808], [-5.705, 11.196, 15.791], [-10.191, 12.76, 17.087], [-5.773, 7.748, 17.112], [-0.314, 4.379, 17.128], [-3.127, 11.902, 17.138], [-6.653, 12.373, 17.102], [-5.269, 13.901, 17.121], [-11.56, 11.254, 17.113], [-8.045, 10.853, 17.137], [-0.976, 8.899, 17.169], [0.991, 5.9, 17.181], [-8.834, 15.367, 17.158], [-4.448, 9.321, 17.191], [-3.733, 4.803, 17.218], [-1.634, 2.862, 17.21], [-2.292, 7.373, 17.231], [0.792, 3.431, 18.505], [-7.752, 13.312, 18.489], [-10.437, 10.28, 18.499], [-0.585, 0.812, 18.518], [-2.072, 9.889, 18.556], [-4.22, 12.902, 18.535], [-6.889, 8.727, 18.517], [-1.34, 5.337, 18.569], [0.048, 7.972, 18.576], [-9.104, 11.807, 18.541], [-5.593, 11.435, 18.527], [2.114, 4.95, 18.564], [-4.734, 6.857, 18.568], [-3.393, 8.365, 18.609], [-2.665, 3.829, 18.625], [-7.07, 14.619, 19.933], [0.143, 2.122, 19.956], [-0.648, 6.659, 20.006], [-5.448, 5.535, 19.992], [-6.257, 10.08, 19.936], [-8.877, 15.379, 20.034], [-1.647, 2.89, 20.089], [-2.434, 7.442, 20.111], [-3.234, 11.979, 20.047], [-8.062, 10.847, 20.018], [-10.098, 12.721, 20.027], [1.14, 5.876, 20.08], [-3.66, 4.754, 20.111], [-4.455, 9.316, 20.054], [-5.264, 13.857, 20.014], [-10.471, 10.278, 21.35], [0.758, 3.466, 21.38], [-0.035, 8.003, 21.423], [-4.849, 6.874, 21.403], [-5.652, 11.414, 21.359], [-7.676, 13.278, 21.35], [-0.456, 0.783, 21.368], [-1.263, 5.332, 21.42], [-2.058, 9.874, 21.412], [-6.869, 8.74, 21.362], [-9.478, 14.045, 21.451], [1.763, 7.226, 21.493], [-3.056, 6.103, 21.519], [-3.855, 10.648, 21.474], [-8.67, 9.508, 21.438], [-11.481, 11.204, 22.835], [-0.249, 4.396, 22.873], [-1.052, 8.943, 22.892], [-5.865, 7.811, 22.862], [-6.664, 12.346, 22.831], [-8.816, 15.367, 22.881], [-1.597, 2.883, 22.922], [-2.395, 7.424, 22.946], [-3.193, 11.966, 22.904], [-8.009, 10.828, 22.873], [-10.135, 12.722, 22.877], [1.096, 5.915, 22.918], [-3.721, 4.786, 22.946], [-4.515, 9.324, 22.91], [-5.314, 13.862, 22.875], [-10.414, 10.254, 24.224], [0.824, 3.446, 24.243], [0.01, 7.997, 24.289], [-4.812, 6.862, 24.282], [-5.608, 11.397, 24.24], [-7.726, 13.295, 24.224], [-0.498, 0.802, 24.238], [-1.305, 5.346, 24.288], [-2.114, 9.892, 24.289], [-6.933, 8.76, 24.243], [2.167, 4.966, 24.292], [-2.657, 3.836, 24.331], [-3.464, 8.376, 24.329], [-4.262, 12.913, 24.29], [-9.071, 11.775, 24.272], [-7.064, 14.612, 25.655], [0.161, 2.126, 25.663], [-0.65, 6.682, 25.717], [-5.468, 5.529, 25.719], [-6.269, 10.079, 25.676], [-8.859, 15.383, 25.749], [-1.637, 2.896, 25.782], [-2.452, 7.447, 25.815], [-3.256, 11.981, 25.78], [-8.067, 10.849, 25.756], [-10.083, 12.708, 25.748], [1.152, 5.905, 25.777], [-3.667, 4.763, 25.826], [-4.474, 9.312, 25.797], [-5.27, 13.844, 25.764], [-10.469, 10.281, 27.063], [0.782, 3.471, 27.065], [-0.036, 8.016, 27.146], [-4.872, 6.867, 27.126], [-5.669, 11.423, 27.093], [-7.68, 13.272, 27.071], [-0.442, 0.791, 27.074], [-1.255, 5.354, 27.13], [-2.065, 9.896, 27.171], [-6.894, 8.742, 27.091], [-9.47, 14.045, 27.165], [1.774, 7.246, 27.192], [-3.063, 6.111, 27.24], [-3.872, 10.652, 27.211], [-8.682, 9.512, 27.184]]}, "structure_relaxed_in_r2scan": {"lattice_angstrom": [[4.014, 5.676, 0.0], [-12.041, 11.353, 0.0], [-2.78, 4.68, 45.054]], "species": ["C", "C", "C", "C", "V", "V", "V", "V", "V", "V", "V", "V", "C", "V", "V", "V", "V", "V", "V", "C", "V", "V", "V", "V", "C", "V", "C", "C", "C", "V", "V", "V", "V", "V", "V", "V", "V", "V", "V", "V", "C", "C", "As", "Al", "Al", "V", "As", "As", "Al", "Al", "As", "Al", "As", "As", "As", "As", "Al", "As", "Al", "As", "Al", "Al", "Al", "Al", "Al", "Al", "Al", "As", "Al", "As", "As", "As", "As", "Al", "As", "Al", "As", "Al", "As", "Al", "As", "Al", "As", "Al", "As", "Al", "As", "Al", "As", "Al", "As", "Al", "As", "Al", "As", "Al", "As", "Al", "As", "Al", "As", "Al", "As", "Al", "As", "Al", "As", "Al", "As", "Al", "As", "Al", "As", "Al", "As", "Al", "As", "Al", "As", "Al", "As", "Al", "As", "Al", "As", "Al", "As", "Al", "As", "Al", "As", "Al", "As", "Al", "As", "Al", "As", "Al", "As", "Al", "As", "Al", "As", "As", "As", "As", "As", "As", "Al", "Al", "Al", "Al", "Al", "Al", "Al", "As", "Al", "Al", "As", "Al", "As", "As", "As", "Al", "Al", "As", "As", "As", "As", "Al", "Al", "As", "Al", "Al", "As", "As", "Al", "As", "Al", "Al", "Al", "As", "V", "As", "C", "C", "C", "V", "V", "V", "V", "V", "V", "V", "V", "V", "V", "V", "C", "C", "V", "C", "V", "C", "V", "C", "V", "V", "V", "V", "V", "V", "V", "V", "V", "V", "V", "C", "V", "V", "V", "C", "V", "C", "V", "C", "C", "C", "C", "C", "C", "C", "V", "V", "V", "V", "V", "V", "V", "V", "V", "V", "V", "V", "V", "V", "V", "V", "V", "V", "V", "V", "C", "C", "C", "C", "C", "C", "C", "C", "C", "C", "V", "V", "V", "V", "V", "V", "V", "V", "V", "V", "V", "V", "V", "V", "V", "V", "V", "V", "V", "V", "C", "C", "C", "C", "C", "C", "C", "C", "C", "C", "V", "V", "V", "V", "V", "V", "V", "V", "V", "V", "V", "V", "V", "V", "V", "V", "V", "V", "V", "V", "C", "C", "C", "C", "C"], "cartesian_positions_angstrom": [[-9.441, 11.064, -16.506], [-4.656, 12.2, -16.508], [0.857, 8.804, -16.468], [-3.917, 7.668, -16.487], [0.37, 2.768, -16.428], [-6.773, 15.227, -16.465], [-5.975, 10.663, -16.474], [-8.1, 12.584, -16.45], [-1.804, 4.658, -16.423], [-7.321, 8.029, -16.457], [3.098, 5.774, -16.396], [-2.569, 9.191, -16.443], [1.744, 4.265, -16.396], [-0.481, 7.277, -16.391], [-5.264, 6.138, -16.446], [-8.359, 10.073, -15.14], [-5.726, 13.184, -15.128], [-10.498, 12.039, -15.107], [-2.869, 6.711, -15.097], [-6.996, 11.595, -15.072], [-2.087, 2.138, -15.092], [-3.597, 11.223, -15.111], [-5.0, 8.62, -15.098], [-9.173, 14.63, -15.032], [-0.764, 3.708, -15.042], [-0.221, 9.772, -15.068], [-1.567, 8.251, -14.981], [-7.803, 16.14, -15.012], [-6.294, 7.082, -14.98], [0.65, 5.199, -14.968], [0.256, 2.581, -13.75], [-1.981, 4.65, -13.716], [-6.431, 15.283, -13.741], [-5.927, 10.569, -13.705], [-7.984, 12.565, -13.689], [3.2, 5.862, -13.662], [-2.66, 9.302, -13.643], [-7.394, 8.144, -13.679], [-5.233, 6.015, -13.644], [-0.503, 7.215, -13.638], [1.351, 6.528, -13.55], [-9.836, 13.343, -13.57], [-3.76, 11.371, -12.525], [-2.913, 6.949, -12.437], [-5.661, 13.053, -12.414], [-10.309, 11.812, -12.408], [-8.212, 10.3, -12.426], [-0.165, 9.591, -12.4], [-5.058, 8.371, -12.316], [-2.053, 2.267, -12.283], [-0.14, 4.464, -12.111], [2.072, 3.154, -11.972], [-7.895, 15.646, -11.77], [-5.882, 7.299, -10.053], [-2.066, 6.934, -10.061], [-6.052, 12.747, -10.001], [-4.124, 5.561, -10.142], [-10.016, 12.881, -10.004], [-8.05, 11.325, -10.093], [1.949, 7.121, -9.966], [-3.897, 11.601, -9.998], [-0.018, 5.667, -9.934], [-8.045, 17.169, -9.885], [-2.066, 8.448, -8.086], [-6.012, 14.195, -8.03], [-2.066, 2.862, -7.998], [-5.965, 8.569, -8.0], [-3.962, 9.996, -8.093], [-10.018, 14.248, -7.96], [-8.031, 9.933, -8.055], [-4.093, 4.217, -8.063], [-8.001, 15.628, -7.988], [-0.016, 4.217, -7.986], [-8.028, 11.353, -6.021], [-6.021, 12.772, -6.021], [-4.014, 5.676, -6.021], [-2.007, 7.095, -6.021], [-4.014, 11.353, -6.021], [-6.021, 7.095, -6.021], [0.0, 0.0, -6.021], [-10.034, 12.772, -6.021], [0.0, 5.676, -6.021], [2.007, 7.095, -6.021], [-6.021, 14.191, -4.014], [-8.028, 9.934, -4.014], [-2.007, 8.514, -4.014], [-4.014, 4.257, -4.014], [-6.021, 8.514, -4.014], [-4.014, 9.934, -4.014], [2.007, 2.838, -4.014], [-8.028, 15.61, -4.014], [-2.007, 2.838, -4.014], [0.0, 4.257, -4.014], [-8.028, 11.353, -2.007], [-6.021, 12.772, -2.007], [-4.014, 5.676, -2.007], [-2.007, 7.095, -2.007], [-4.014, 11.353, -2.007], [-6.021, 7.095, -2.007], [0.0, 0.0, -2.007], [-10.034, 12.772, -2.007], [0.0, 5.676, -2.007], [2.007, 7.095, -2.007], [-6.021, 14.191, 0.0], [-8.028, 9.934, 0.0], [-2.007, 8.514, 0.0], [-4.014, 4.257, 0.0], [-6.021, 8.514, 0.0], [-4.014, 9.934, 0.0], [2.007, 2.838, 0.0], [-8.028, 15.61, 0.0], [-2.007, 2.838, 0.0], [0.0, 4.257, 0.0], [-8.028, 11.353, 2.007], [-6.021, 12.772, 2.007], [-4.014, 5.676, 2.007], [-2.007, 7.095, 2.007], [-4.014, 11.353, 2.007], [-6.021, 7.095, 2.007], [0.0, 0.0, 2.007], [-10.034, 12.772, 2.007], [0.0, 5.676, 2.007], [2.007, 7.095, 2.007], [-6.021, 14.191, 4.014], [-8.028, 9.934, 4.014], [-2.007, 8.514, 4.014], [-4.014, 4.257, 4.014], [-6.021, 8.514, 4.014], [-4.014, 9.934, 4.014], [2.007, 2.838, 4.014], [-8.028, 15.61, 4.014], [-2.007, 2.838, 4.014], [0.0, 4.257, 4.014], [-8.028, 11.353, 6.021], [-6.021, 12.772, 6.021], [-4.014, 5.676, 6.021], [-2.007, 7.095, 6.021], [-4.014, 11.353, 6.021], [-6.021, 7.095, 6.021], [0.0, 0.0, 6.021], [-10.034, 12.772, 6.021], [0.0, 5.676, 6.021], [2.007, 7.095, 6.021], [-3.987, 9.926, 8.017], [-8.05, 9.921, 8.005], [-4.0, 4.263, 8.05], [-8.082, 15.59, 8.043], [0.01, 4.306, 8.051], [-6.02, 8.543, 7.985], [-6.057, 14.202, 7.996], [-1.978, 2.849, 8.065], [-10.085, 14.164, 8.045], [-1.984, 8.498, 8.06], [-3.986, 11.42, 9.954], [-8.087, 11.336, 10.001], [-6.051, 12.71, 9.932], [-4.009, 5.701, 10.053], [0.067, 5.738, 10.066], [-5.993, 7.146, 9.977], [-8.14, 16.933, 10.108], [-10.14, 12.658, 10.015], [-1.999, 7.102, 10.11], [2.057, 7.188, 10.158], [-6.031, 8.673, 11.892], [-6.062, 14.127, 11.889], [-3.988, 10.069, 12.018], [-8.119, 9.93, 11.992], [-4.045, 4.298, 12.058], [-8.126, 15.38, 12.057], [-10.169, 14.013, 12.036], [-1.891, 3.148, 12.063], [0.177, 4.466, 12.13], [-2.019, 8.53, 12.131], [-3.896, 11.698, 13.969], [-5.885, 7.251, 13.855], [-6.184, 12.791, 13.935], [-8.002, 10.801, 14.303], [-10.355, 12.547, 14.302], [0.982, 5.691, 14.409], [-8.813, 15.673, 14.441], [-3.66, 4.673, 14.482], [-2.173, 7.579, 14.497], [-4.263, 9.065, 14.493], [-1.784, 2.982, 14.609], [-9.529, 14.069, 15.529], [-3.771, 10.624, 15.639], [-8.629, 9.493, 15.665], [0.654, 3.329, 15.722], [-1.946, 9.834, 15.759], [-7.695, 13.363, 15.747], [-10.432, 10.265, 15.754], [-0.628, 0.933, 15.739], [-1.376, 5.454, 15.772], [0.084, 7.86, 15.798], [-6.79, 8.802, 15.77], [-4.406, 6.891, 15.822], [-5.689, 11.212, 15.806], [-10.2, 12.76, 17.116], [-5.751, 7.743, 17.115], [-0.322, 4.4, 17.112], [-3.105, 11.909, 17.128], [-6.65, 12.37, 17.12], [-5.264, 13.894, 17.116], [-11.566, 11.255, 17.088], [-8.021, 10.834, 17.16], [-0.977, 8.886, 17.168], [1.003, 5.914, 17.194], [-8.867, 15.359, 17.148], [-4.439, 9.325, 17.196], [-3.734, 4.802, 17.225], [-1.638, 2.857, 17.212], [-2.329, 7.364, 17.236], [0.768, 3.428, 18.498], [-7.755, 13.317, 18.475], [-10.463, 10.26, 18.466], [-0.57, 0.824, 18.515], [-2.063, 9.886, 18.556], [-4.206, 12.899, 18.52], [-6.874, 8.739, 18.508], [-1.332, 5.34, 18.569], [0.044, 7.956, 18.575], [-9.112, 11.796, 18.525], [-5.586, 11.415, 18.519], [2.114, 4.955, 18.55], [-4.731, 6.838, 18.573], [-3.396, 8.36, 18.61], [-2.666, 3.827, 18.618], [-7.072, 14.616, 19.922], [0.143, 2.12, 19.961], [-0.654, 6.657, 20.014], [-5.448, 5.527, 20.0], [-6.258, 10.082, 19.942], [-8.886, 15.389, 20.022], [-1.655, 2.897, 20.085], [-2.444, 7.443, 20.122], [-3.233, 11.988, 20.048], [-8.072, 10.856, 20.013], [-10.095, 12.7, 20.023], [1.144, 5.872, 20.078], [-3.652, 4.741, 20.122], [-4.447, 9.305, 20.055], [-5.256, 13.849, 19.998], [-10.48, 10.286, 21.323], [0.758, 3.475, 21.36], [-0.046, 8.014, 21.411], [-4.857, 6.883, 21.392], [-5.656, 11.426, 21.338], [-7.666, 13.261, 21.32], [-0.453, 0.769, 21.356], [-1.26, 5.315, 21.408], [-2.055, 9.862, 21.404], [-6.861, 8.726, 21.344], [-9.475, 14.041, 21.428], [1.76, 7.225, 21.478], [-3.058, 6.099, 21.515], [-3.857, 10.648, 21.462], [-8.672, 9.506, 21.417], [-11.478, 11.199, 22.839], [-0.246, 4.389, 22.88], [-1.053, 8.94, 22.906], [-5.865, 7.811, 22.871], [-6.663, 12.346, 22.833], [-8.798, 15.349, 22.867], [-1.583, 2.868, 22.91], [-2.379, 7.408, 22.942], [-3.173, 11.948, 22.898], [-7.99, 10.811, 22.856], [-10.149, 12.733, 22.863], [1.08, 5.924, 22.905], [-3.742, 4.796, 22.942], [-4.533, 9.336, 22.904], [-5.33, 13.873, 22.86], [-10.395, 10.238, 24.215], [0.845, 3.428, 24.236], [0.03, 7.98, 24.287], [-4.798, 6.846, 24.282], [-5.592, 11.38, 24.233], [-7.742, 13.305, 24.212], [-0.512, 0.812, 24.232], [-1.318, 5.356, 24.285], [-2.134, 9.903, 24.29], [-6.951, 8.771, 24.239], [2.17, 4.961, 24.266], [-2.656, 3.835, 24.311], [-3.466, 8.374, 24.31], [-4.261, 12.909, 24.267], [-9.068, 11.77, 24.244], [-7.065, 14.608, 25.648], [0.164, 2.118, 25.658], [-0.648, 6.678, 25.719], [-5.471, 5.529, 25.724], [-6.267, 10.074, 25.674], [-8.865, 15.391, 25.751], [-1.639, 2.902, 25.782], [-2.453, 7.457, 25.817], [-3.263, 11.993, 25.79], [-8.07, 10.854, 25.752], [-10.076, 12.687, 25.745], [1.158, 5.89, 25.769], [-3.661, 4.753, 25.824], [-4.467, 9.295, 25.802], [-5.265, 13.83, 25.76], [-10.477, 10.282, 27.049], [0.78, 3.465, 27.047], [-0.031, 8.016, 27.134], [-4.879, 6.877, 27.115], [-5.68, 11.423, 27.081], [-7.67, 13.257, 27.052], [-0.43, 0.772, 27.058], [-1.249, 5.336, 27.116], [-2.063, 9.876, 27.154], [-6.884, 8.728, 27.082], [-9.468, 14.033, 27.146], [1.779, 7.233, 27.171], [-3.064, 6.109, 27.214], [-3.874, 10.647, 27.199], [-8.682, 9.504, 27.161]]}}], "notes_on_the_results": {"notes": ["in cell 3 the two interfaces together are rich in the semiconductor's anions, as the search could choose among a face's endings and add atoms; a real contact with fewer to draw on could have another barrier", "the search could add or remove atoms at the chemical potentials given, as if from a reservoir, and the interface energy includes what that gained; had the two crystals been their only source, with pure elements left over, the same cells would give 2.23 J/m², or less if those elements reacted in turn"]}, "run_times": ["structure search with the learned potential PET-MAD, 6 runs (167 to 317 atoms): 602 to 1,254 s each on 16 vCPUs (AMD EPYC, Intel Xeon).", "r²SCAN relaxation in our DFT code, 3 runs (293 to 317 atoms): 423 to 1,062 s each on 60 vCPUs (AMD EPYC, Intel Xeon).", "r²SCAN single point in our DFT code (304 atoms): 1,360 s on 60 vCPUs (AMD EPYC).", "r²SCAN single point in our DFT code, 2 runs (293 to 317 atoms): 312 to 330 s each on 60 vCPUs (AMD EPYC).", "r²SCAN relaxation in our DFT code (167 atoms): 217 s on 16 vCPUs (AMD EPYC).", "r²SCAN single point in our DFT code (167 atoms): 318 s on 16 vCPUs (AMD EPYC)."]}